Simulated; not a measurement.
{"series": "N atoms in place of O in amorphous In–Ga–Zn oxide (In:Ga:Zn = 3:2:1)", "what_changes": "the site, named by the metals about the O that was taken out", "about": "These values are gathered from the members' own records, and the series may have further members that aren't given here. A pair of members is compared in the methods that have both. The methods disagree on it if two put it in opposite orders, each by more than any stated margin, and it's otherwise too close to tell if one is within that margin. Signs are counted likewise. A percentage is null where the mean size is within the margin. Agreement between methods doesn't show that they're right.", "quantities": [{"quantity": "the level (+1/−1) from the conduction edge, in eV", "methods_and_checks": ["Plane-wave PAW DFT in our DFT code, in periodic amorphous cells of about 72 metal atoms that a learned potential quenched and r²SCAN relaxed. r²SCAN found the structures, and the hybrids are single points there. DD-PBE0 has 1/ε∞ of exact exchange, and HISS is a double range-separated hybrid. Each site is an O that was chosen at random, apart from its cell's others. \"HSE06, relaxed\" is no single point, but has each structure converged again in HSE06. At each charge DFT relaxed starting structures about the site. Where a first round of those gave a form of the wanted sort, with an even number of electrons, a learned potential proposed more. The lowest form of that sort was taken, which needn't be the lowest in the cell. Where hops were searched, it then settled, step by step, into any lower minimum that it reaches with its charge kept, either over less than 0.2 eV or, if that minimum is no hop away, by a way no higher than its lowest hop. The film wasn't annealed about it. At −1 it's the ion N³⁻ at the chosen O's site, or within 2.5 Å of it. At 0 that N has one hole, and at +1 it's bonded to a neighbouring O, wherever the two then lie. A lone N with two holes, or one that is bonded to several O, wasn't searched. A single hole counts as trapped if two atoms have at least 0.45 of its spin in r²SCAN, by Hirshfeld's moments. r²SCAN tends to spread a hole, and to distort the film too little about it. It may find none where a hybrid would, and the hybrids' single points may bind one too weakly. That, or a missed form, would make the correlation energy U too low. A formation energy has the Fermi level at the same method's conduction edge, counts N from ½N₂ and O from ½O₂ at rest, and has Kumagai and Oba's correction for a charge's images. A level (q/q′) is the Fermi level at which those charges' lowest forms tie. Unless they say otherwise, levels are counted from the same method's conduction edge in the perfect cell, with its atoms at rest, so a positive one is in the band. The valence edge is that cell's highest filled level, and a level under it means that the holes would rather be in the band. Two charges' forms may lie at different places, and what is calculated from both then includes the energy of that move. A site that has no such form, as one that traps nothing, has no value. At 30 sites of ten such defects in three compositions, r²SCAN's search was repeated with up to twice the starts and other random shakes. Of their 55 forms, 51 kept their energy within 0.05 eV. The other four differed by 0.3 to 0.5 eV (20 to 35% of r²SCAN's mean gap), two each way, so a search can miss a lower form. In cells four times as large, relaxed again in r²SCAN at the lower cutoff and with no new search, 55 formation energies moved by 0.13 eV, and 39 levels by 0.12 (root mean squares; both about 9% of that gap). Those of charged added O, of two holes and of two trapped electrons moved by up to 0.5. At the same structures, 16 r²SCAN levels differed in VASP by 0.04 eV, and 47 formation energies by 0.08 (root mean squares; 3 and 6% of that gap). From each method's conduction edge, 27 two-electron levels of added O, and of N, F or Cl in an O's place, lay on average 0.60 eV higher in r²SCAN than in the RPA with G₀W₀'s edge, and 0.42 higher in HSE06 (20 and 14% of G₀W₀'s gap). DD-PBE0's and HISS's differed from the RPA's by 2 and 4% of it (root mean squares). No energy or level of this defect in an amorphous film was compared with a measurement, so those and their trends with composition are unchecked. In crystals, the enthalpies of making Zn₃N₂, GaN and InN from their metals' oxides and N₂, with O₂ given off, were compared with measured ones, at 298 K and with r²SCAN's harmonic modes. HSE06's were 8% too low (0.39 eV for each N; a root mean square), which misses our bar of 0.2 eV, DD-PBE0's 8%, r²SCAN's 6% and HISS's 3%. HSE06's changes between metals were off by 22% of the measured changes, within our bar of 50%. In crystalline ZnO, the (0/−1) level's depth under the conduction edge was compared with a measured optical threshold. HSE06's was 45% too shallow (0.95 eV), which misses our bar of 0.3 eV, r²SCAN's 72%, DD-PBE0's 30% and HISS's 27%, though a threshold can overstate a level's depth. There HSE06 puts most of the neutral form's hole on N, as is observed. The level's change between oxides is unchecked. HSE06's gap of amorphous InGaZnO₄ is 21% under measured ones, and DD-PBE0's and HISS's are 8 to 9% over."], "members": [{"member": "cell 1, site 157 (In2GaZn)", "r²SCAN": -0.8, "HSE06": -0.96, "DD-PBE0": -1.34, "HISS": -1.4}, {"member": "cell 1, site 159 (In2Ga2)", "r²SCAN": -0.87, "HSE06": -1.07, "DD-PBE0": -1.45, "HISS": -1.51, "HSE06, relaxed": -1.11}, {"member": "cell 2, site 109 (In3Ga)", "r²SCAN": -0.65, "HSE06": -0.77, "DD-PBE0": -1.14, "HISS": -1.15}, {"member": "cell 2, site 82 (In2Zn)", "note": "Its charges' forms lie 2.9 Å apart.", "r²SCAN": -0.57, "HSE06": -0.77, "DD-PBE0": -1.14, "HISS": -1.22, "HSE06, relaxed": -0.81}, {"member": "cell 3, site 118 (In2Ga2)", "r²SCAN": -1.14, "HSE06": -1.28, "DD-PBE0": -1.64, "HISS": -1.67, "HSE06, relaxed": -1.32}, {"member": "cell 3, site 141 (In2GaZn)", "r²SCAN": -0.76, "HSE06": -0.95, "DD-PBE0": -1.33, "HISS": -1.42, "HSE06, relaxed": -0.99}, {"member": "cell 4, site 122 (In3Ga)", "r²SCAN": -0.67, "HSE06": -0.84, "DD-PBE0": -1.21, "HISS": -1.25, "HSE06, relaxed": -0.87}, {"member": "cell 4, site 167 (In2GaZn)", "r²SCAN": -0.74, "HSE06": -0.96, "DD-PBE0": -1.34, "HISS": -1.5, "HSE06, relaxed": -1.01}, {"member": "cell 5, site 109 (InGa2Zn)", "r²SCAN": -1.05, "HSE06": -1.2, "DD-PBE0": -1.57, "HISS": -1.63, "HSE06, relaxed": -1.22}, {"member": "cell 5, site 73 (In2Ga)", "r²SCAN": -0.23, "HSE06": -0.36, "DD-PBE0": -0.73, "HISS": -0.77, "HSE06, relaxed": -0.4}, {"member": "cell 6, site 108 (InGa2)", "r²SCAN": -0.45, "HSE06": -0.61, "DD-PBE0": -0.98, "HISS": -1.07, "HSE06, relaxed": -0.66}, {"member": "cell 6, site 150 (InGaZn)", "note": "Its charges' forms lie 2.3 Å apart.", "r²SCAN": 0.11, "HSE06": 0.03, "DD-PBE0": -0.33, "HISS": -0.26}, {"member": "cell 7, site 76 (In3)", "note": "Its charges' forms lie 2.2 Å apart.", "r²SCAN": -0.66, "HSE06": -0.75, "DD-PBE0": -1.1, "HISS": -1.07, "HSE06, relaxed": -0.78}, {"member": "cell 7, site 80 (In2Ga2)", "r²SCAN": -0.62, "HSE06": -0.82, "DD-PBE0": -1.21, "HISS": -1.33, "HSE06, relaxed": -0.85}, {"member": "cell 8, site 107 (InGaZn2)", "r²SCAN": -0.91, "HSE06": -1.11, "DD-PBE0": -1.49, "HISS": -1.61, "HSE06, relaxed": -1.15}, {"member": "cell 8, site 126 (InGa2)", "r²SCAN": -0.44, "HSE06": -0.62, "DD-PBE0": -0.99, "HISS": -1.03, "HSE06, relaxed": -0.65}], "agreement": {"margin": 0.05, "all methods": {"on_each_member's_sign": {"agree": 15, "disagree": 1}, "on_each_pair's_order": {"agree": 100, "disagree": 3, "too_close_to_tell": 17}}, "HSE06 against r²SCAN": {"on_each_member's_sign": {"agree": 15, "disagree": 0, "too_close_to_tell": 1}, "on_each_pair's_order": {"agree": 106, "disagree": 0, "too_close_to_tell": 14}, "mean_difference": -0.162, "mean_absolute_difference_as_percent_of_the_mean_size": 24.3, "mean_absolute_difference_in_changes_between_members_as_percent_of_their_mean_size": 14.0}, "DD-PBE0 against r²SCAN": {"on_each_member's_sign": {"agree": 15, "disagree": 1}, "on_each_pair's_order": {"agree": 106, "disagree": 0, "too_close_to_tell": 14}, "mean_difference": -0.534, "mean_absolute_difference_as_percent_of_the_mean_size": 80.0, "mean_absolute_difference_in_changes_between_members_as_percent_of_their_mean_size": 16.8}, "HISS against r²SCAN": {"on_each_member's_sign": {"agree": 15, "disagree": 1}, "on_each_pair's_order": {"agree": 100, "disagree": 3, "too_close_to_tell": 17}, "mean_difference": -0.59, "mean_absolute_difference_as_percent_of_the_mean_size": 88.5, "mean_absolute_difference_in_changes_between_members_as_percent_of_their_mean_size": 35.0}, "HSE06, relaxed against r²SCAN": {"on_each_member's_sign": {"agree": 13, "disagree": 0}, "on_each_pair's_order": {"agree": 70, "disagree": 0, "too_close_to_tell": 8}, "mean_difference": -0.208, "mean_absolute_difference_as_percent_of_the_mean_size": 29.7, "mean_absolute_difference_in_changes_between_members_as_percent_of_their_mean_size": 15.4}}}, {"quantity": "the level (+1/0) from the conduction edge, in eV", "methods_and_checks": ["Plane-wave PAW DFT in our DFT code, in periodic amorphous cells of about 72 metal atoms that a learned potential quenched and r²SCAN relaxed. r²SCAN found the structures, and the hybrids are single points there. DD-PBE0 has 1/ε∞ of exact exchange, and HISS is a double range-separated hybrid. Each site is an O that was chosen at random, apart from its cell's others. \"HSE06, relaxed\" is no single point, but has each structure converged again in HSE06. At each charge DFT relaxed starting structures about the site. Where a first round of those gave a form of the wanted sort, with an even number of electrons, a learned potential proposed more. The lowest form of that sort was taken, which needn't be the lowest in the cell. Where hops were searched, it then settled, step by step, into any lower minimum that it reaches with its charge kept, either over less than 0.2 eV or, if that minimum is no hop away, by a way no higher than its lowest hop. The film wasn't annealed about it. At −1 it's the ion N³⁻ at the chosen O's site, or within 2.5 Å of it. At 0 that N has one hole, and at +1 it's bonded to a neighbouring O, wherever the two then lie. A lone N with two holes, or one that is bonded to several O, wasn't searched. A single hole counts as trapped if two atoms have at least 0.45 of its spin in r²SCAN, by Hirshfeld's moments. r²SCAN tends to spread a hole, and to distort the film too little about it. It may find none where a hybrid would, and the hybrids' single points may bind one too weakly. That, or a missed form, would make the correlation energy U too low. A formation energy has the Fermi level at the same method's conduction edge, counts N from ½N₂ and O from ½O₂ at rest, and has Kumagai and Oba's correction for a charge's images. A level (q/q′) is the Fermi level at which those charges' lowest forms tie. Unless they say otherwise, levels are counted from the same method's conduction edge in the perfect cell, with its atoms at rest, so a positive one is in the band. The valence edge is that cell's highest filled level, and a level under it means that the holes would rather be in the band. Two charges' forms may lie at different places, and what is calculated from both then includes the energy of that move. A site that has no such form, as one that traps nothing, has no value. At 30 sites of ten such defects in three compositions, r²SCAN's search was repeated with up to twice the starts and other random shakes. Of their 55 forms, 51 kept their energy within 0.05 eV. The other four differed by 0.3 to 0.5 eV (20 to 35% of r²SCAN's mean gap), two each way, so a search can miss a lower form. In cells four times as large, relaxed again in r²SCAN at the lower cutoff and with no new search, 55 formation energies moved by 0.13 eV, and 39 levels by 0.12 (root mean squares; both about 9% of that gap). Those of charged added O, of two holes and of two trapped electrons moved by up to 0.5. At the same structures, 16 r²SCAN levels differed in VASP by 0.04 eV, and 47 formation energies by 0.08 (root mean squares; 3 and 6% of that gap). From each method's conduction edge, 27 two-electron levels of added O, and of N, F or Cl in an O's place, lay on average 0.60 eV higher in r²SCAN than in the RPA with G₀W₀'s edge, and 0.42 higher in HSE06 (20 and 14% of G₀W₀'s gap). DD-PBE0's and HISS's differed from the RPA's by 2 and 4% of it (root mean squares). No energy or level of this defect in an amorphous film was compared with a measurement, so those and their trends with composition are unchecked. In crystals, the enthalpies of making Zn₃N₂, GaN and InN from their metals' oxides and N₂, with O₂ given off, were compared with measured ones, at 298 K and with r²SCAN's harmonic modes. HSE06's were 8% too low (0.39 eV for each N; a root mean square), which misses our bar of 0.2 eV, DD-PBE0's 8%, r²SCAN's 6% and HISS's 3%. HSE06's changes between metals were off by 22% of the measured changes, within our bar of 50%. In crystalline ZnO, the (0/−1) level's depth under the conduction edge was compared with a measured optical threshold. HSE06's was 45% too shallow (0.95 eV), which misses our bar of 0.3 eV, r²SCAN's 72%, DD-PBE0's 30% and HISS's 27%, though a threshold can overstate a level's depth. There HSE06 puts most of the neutral form's hole on N, as is observed. The level's change between oxides is unchecked. HSE06's gap of amorphous InGaZnO₄ is 21% under measured ones, and DD-PBE0's and HISS's are 8 to 9% over."], "members": [{"member": "cell 1, site 157 (In2GaZn)", "r²SCAN": -0.79, "HSE06": -0.84, "DD-PBE0": -1.24, "HISS": -1.43}, {"member": "cell 1, site 159 (In2Ga2)", "r²SCAN": -1.06, "HSE06": -1.12, "DD-PBE0": -1.5, "HISS": -1.65, "HSE06, relaxed": -1.14}, {"member": "cell 2, site 109 (In3Ga)", "r²SCAN": -0.75, "HSE06": -0.72, "DD-PBE0": -1.1, "HISS": -1.21, "HSE06, relaxed": -0.75}, {"member": "cell 2, site 82 (In2Zn)", "note": "Its charges' forms lie 2.9 Å apart.", "r²SCAN": -0.52, "HSE06": -0.58, "DD-PBE0": -0.96, "HISS": -1.14, "HSE06, relaxed": -0.61}, {"member": "cell 3, site 118 (In2Ga2)", "r²SCAN": -1.24, "HSE06": -1.27, "DD-PBE0": -1.65, "HISS": -1.84, "HSE06, relaxed": -1.3}, {"member": "cell 3, site 141 (In2GaZn)", "r²SCAN": -0.85, "HSE06": -0.95, "DD-PBE0": -1.35, "HISS": -1.65, "HSE06, relaxed": -1.0}, {"member": "cell 4, site 122 (In3Ga)", "r²SCAN": -1.12, "HSE06": -1.08, "DD-PBE0": -1.46, "HISS": -1.57, "HSE06, relaxed": -1.11}, {"member": "cell 4, site 167 (In2GaZn)", "r²SCAN": -0.96, "HSE06": -1.03, "DD-PBE0": -1.42, "HISS": -1.63, "HSE06, relaxed": -1.07}, {"member": "cell 5, site 109 (InGa2Zn)", "r²SCAN": -1.22, "HSE06": -1.25, "DD-PBE0": -1.64, "HISS": -1.84, "HSE06, relaxed": -1.24}, {"member": "cell 5, site 73 (In2Ga)", "r²SCAN": -0.49, "HSE06": -0.52, "DD-PBE0": -0.92, "HISS": -1.08, "HSE06, relaxed": -0.54}, {"member": "cell 6, site 108 (InGa2)", "r²SCAN": -0.75, "HSE06": -0.82, "DD-PBE0": -1.23, "HISS": -1.52, "HSE06, relaxed": -0.88}, {"member": "cell 6, site 150 (InGaZn)", "r²SCAN": 0.11, "HSE06": 0.1, "DD-PBE0": -0.29, "HISS": -0.43, "HSE06, relaxed": 0.04}, {"member": "cell 7, site 76 (In3)", "note": "Its charges' forms lie 2.4 Å apart.", "r²SCAN": -0.59, "HSE06": -0.51, "DD-PBE0": -0.88, "HISS": -0.92, "HSE06, relaxed": -0.56}, {"member": "cell 7, site 80 (In2Ga2)", "r²SCAN": -0.61, "HSE06": -0.63, "DD-PBE0": -1.03, "HISS": -1.25, "HSE06, relaxed": -0.66}, {"member": "cell 8, site 107 (InGaZn2)", "r²SCAN": -1.03, "HSE06": -1.04, "DD-PBE0": -1.43, "HISS": -1.63, "HSE06, relaxed": -1.09}, {"member": "cell 8, site 126 (InGa2)", "r²SCAN": -0.62, "HSE06": -0.72, "DD-PBE0": -1.12, "HISS": -1.26, "HSE06, relaxed": -0.74}], "agreement": {"margin": 0.05, "all methods": {"on_each_member's_sign": {"agree": 15, "disagree": 1}, "on_each_pair's_order": {"agree": 96, "disagree": 6, "too_close_to_tell": 18}}, "HSE06 against r²SCAN": {"on_each_member's_sign": {"agree": 16, "disagree": 0}, "on_each_pair's_order": {"agree": 103, "disagree": 1, "too_close_to_tell": 16}, "mean_difference": -0.0306, "mean_absolute_difference_as_percent_of_the_mean_size": 6.2, "mean_absolute_difference_in_changes_between_members_as_percent_of_their_mean_size": 14.9}, "DD-PBE0 against r²SCAN": {"on_each_member's_sign": {"agree": 15, "disagree": 1}, "on_each_pair's_order": {"agree": 104, "disagree": 1, "too_close_to_tell": 15}, "mean_difference": -0.421, "mean_absolute_difference_as_percent_of_the_mean_size": 53.0, "mean_absolute_difference_in_changes_between_members_as_percent_of_their_mean_size": 17.1}, "HISS against r²SCAN": {"on_each_member's_sign": {"agree": 15, "disagree": 1}, "on_each_pair's_order": {"agree": 97, "disagree": 6, "too_close_to_tell": 17}, "mean_difference": -0.598, "mean_absolute_difference_as_percent_of_the_mean_size": 75.2, "mean_absolute_difference_in_changes_between_members_as_percent_of_their_mean_size": 33.2}, "HSE06, relaxed against r²SCAN": {"on_each_member's_sign": {"agree": 14, "disagree": 0, "too_close_to_tell": 1}, "on_each_pair's_order": {"agree": 90, "disagree": 0, "too_close_to_tell": 15}, "mean_difference": -0.0633, "mean_absolute_difference_as_percent_of_the_mean_size": 8.6, "mean_absolute_difference_in_changes_between_members_as_percent_of_their_mean_size": 15.7}}}, {"quantity": "the level (0/−1) from the conduction edge, in eV", "methods_and_checks": ["Plane-wave PAW DFT in our DFT code, in periodic amorphous cells of about 72 metal atoms that a learned potential quenched and r²SCAN relaxed. r²SCAN found the structures, and the hybrids are single points there. DD-PBE0 has 1/ε∞ of exact exchange, and HISS is a double range-separated hybrid. Each site is an O that was chosen at random, apart from its cell's others. \"HSE06, relaxed\" is no single point, but has each structure converged again in HSE06. At each charge DFT relaxed starting structures about the site. Where a first round of those gave a form of the wanted sort, with an even number of electrons, a learned potential proposed more. The lowest form of that sort was taken, which needn't be the lowest in the cell. Where hops were searched, it then settled, step by step, into any lower minimum that it reaches with its charge kept, either over less than 0.2 eV or, if that minimum is no hop away, by a way no higher than its lowest hop. The film wasn't annealed about it. At −1 it's the ion N³⁻ at the chosen O's site, or within 2.5 Å of it. At 0 that N has one hole, and at +1 it's bonded to a neighbouring O, wherever the two then lie. A lone N with two holes, or one that is bonded to several O, wasn't searched. A single hole counts as trapped if two atoms have at least 0.45 of its spin in r²SCAN, by Hirshfeld's moments. r²SCAN tends to spread a hole, and to distort the film too little about it. It may find none where a hybrid would, and the hybrids' single points may bind one too weakly. That, or a missed form, would make the correlation energy U too low. A formation energy has the Fermi level at the same method's conduction edge, counts N from ½N₂ and O from ½O₂ at rest, and has Kumagai and Oba's correction for a charge's images. A level (q/q′) is the Fermi level at which those charges' lowest forms tie. Unless they say otherwise, levels are counted from the same method's conduction edge in the perfect cell, with its atoms at rest, so a positive one is in the band. The valence edge is that cell's highest filled level, and a level under it means that the holes would rather be in the band. Two charges' forms may lie at different places, and what is calculated from both then includes the energy of that move. A site that has no such form, as one that traps nothing, has no value. At 30 sites of ten such defects in three compositions, r²SCAN's search was repeated with up to twice the starts and other random shakes. Of their 55 forms, 51 kept their energy within 0.05 eV. The other four differed by 0.3 to 0.5 eV (20 to 35% of r²SCAN's mean gap), two each way, so a search can miss a lower form. In cells four times as large, relaxed again in r²SCAN at the lower cutoff and with no new search, 55 formation energies moved by 0.13 eV, and 39 levels by 0.12 (root mean squares; both about 9% of that gap). Those of charged added O, of two holes and of two trapped electrons moved by up to 0.5. At the same structures, 16 r²SCAN levels differed in VASP by 0.04 eV, and 47 formation energies by 0.08 (root mean squares; 3 and 6% of that gap). From each method's conduction edge, 27 two-electron levels of added O, and of N, F or Cl in an O's place, lay on average 0.60 eV higher in r²SCAN than in the RPA with G₀W₀'s edge, and 0.42 higher in HSE06 (20 and 14% of G₀W₀'s gap). DD-PBE0's and HISS's differed from the RPA's by 2 and 4% of it (root mean squares). No energy or level of this defect in an amorphous film was compared with a measurement, so those and their trends with composition are unchecked. In crystals, the enthalpies of making Zn₃N₂, GaN and InN from their metals' oxides and N₂, with O₂ given off, were compared with measured ones, at 298 K and with r²SCAN's harmonic modes. HSE06's were 8% too low (0.39 eV for each N; a root mean square), which misses our bar of 0.2 eV, DD-PBE0's 8%, r²SCAN's 6% and HISS's 3%. HSE06's changes between metals were off by 22% of the measured changes, within our bar of 50%. In crystalline ZnO, the (0/−1) level's depth under the conduction edge was compared with a measured optical threshold. HSE06's was 45% too shallow (0.95 eV), which misses our bar of 0.3 eV, r²SCAN's 72%, DD-PBE0's 30% and HISS's 27%, though a threshold can overstate a level's depth. There HSE06 puts most of the neutral form's hole on N, as is observed. The level's change between oxides is unchecked. HSE06's gap of amorphous InGaZnO₄ is 21% under measured ones, and DD-PBE0's and HISS's are 8 to 9% over."], "members": [{"member": "cell 1, site 157 (In2GaZn)", "r²SCAN": -0.81, "HSE06": -1.09, "DD-PBE0": -1.44, "HISS": -1.37, "HSE06, relaxed": -1.14}, {"member": "cell 1, site 159 (In2Ga2)", "r²SCAN": -0.68, "HSE06": -1.03, "DD-PBE0": -1.39, "HISS": -1.36, "HSE06, relaxed": -1.09}, {"member": "cell 2, site 109 (In3Ga)", "r²SCAN": -0.56, "HSE06": -0.83, "DD-PBE0": -1.19, "HISS": -1.1}, {"member": "cell 2, site 82 (In2Zn)", "r²SCAN": -0.61, "HSE06": -0.96, "DD-PBE0": -1.32, "HISS": -1.3, "HSE06, relaxed": -1.01}, {"member": "cell 3, site 118 (In2Ga2)", "r²SCAN": -1.04, "HSE06": -1.29, "DD-PBE0": -1.63, "HISS": -1.5, "HSE06, relaxed": -1.35}, {"member": "cell 3, site 141 (In2GaZn)", "r²SCAN": -0.68, "HSE06": -0.95, "DD-PBE0": -1.3, "HISS": -1.2, "HSE06, relaxed": -0.99}, {"member": "cell 4, site 122 (In3Ga)", "note": "Its charges' forms lie 2.7 Å apart.", "r²SCAN": -0.22, "HSE06": -0.59, "DD-PBE0": -0.95, "HISS": -0.92, "HSE06, relaxed": -0.63}, {"member": "cell 4, site 167 (In2GaZn)", "r²SCAN": -0.52, "HSE06": -0.89, "DD-PBE0": -1.26, "HISS": -1.37, "HSE06, relaxed": -0.95}, {"member": "cell 5, site 109 (InGa2Zn)", "r²SCAN": -0.88, "HSE06": -1.15, "DD-PBE0": -1.51, "HISS": -1.42, "HSE06, relaxed": -1.19}, {"member": "cell 5, site 73 (In2Ga)", "r²SCAN": 0.03, "HSE06": -0.2, "DD-PBE0": -0.55, "HISS": -0.47, "HSE06, relaxed": -0.25}, {"member": "cell 6, site 108 (InGa2)", "r²SCAN": -0.15, "HSE06": -0.39, "DD-PBE0": -0.74, "HISS": -0.63, "HSE06, relaxed": -0.44}, {"member": "cell 6, site 150 (InGaZn)", "r²SCAN": 0.1, "HSE06": -0.05, "DD-PBE0": -0.38, "HISS": -0.1}, {"member": "cell 7, site 76 (In3)", "r²SCAN": -0.73, "HSE06": -0.98, "DD-PBE0": -1.33, "HISS": -1.21, "HSE06, relaxed": -1.01}, {"member": "cell 7, site 80 (In2Ga2)", "r²SCAN": -0.62, "HSE06": -1.01, "DD-PBE0": -1.38, "HISS": -1.41, "HSE06, relaxed": -1.04}, {"member": "cell 8, site 107 (InGaZn2)", "r²SCAN": -0.78, "HSE06": -1.18, "DD-PBE0": -1.56, "HISS": -1.59, "HSE06, relaxed": -1.21}, {"member": "cell 8, site 126 (InGa2)", "r²SCAN": -0.26, "HSE06": -0.52, "DD-PBE0": -0.87, "HISS": -0.79, "HSE06, relaxed": -0.56}], "agreement": {"margin": 0.05, "all methods": {"on_each_member's_sign": {"agree": 14, "disagree": 1, "too_close_to_tell": 1}, "on_each_pair's_order": {"agree": 93, "disagree": 9, "too_close_to_tell": 18}}, "HSE06 against r²SCAN": {"on_each_member's_sign": {"agree": 14, "disagree": 0, "too_close_to_tell": 2}, "on_each_pair's_order": {"agree": 105, "disagree": 1, "too_close_to_tell": 14}, "mean_difference": -0.294, "mean_absolute_difference_as_percent_of_the_mean_size": 54.2, "mean_absolute_difference_in_changes_between_members_as_percent_of_their_mean_size": 20.8}, "DD-PBE0 against r²SCAN": {"on_each_member's_sign": {"agree": 14, "disagree": 1, "too_close_to_tell": 1}, "on_each_pair's_order": {"agree": 103, "disagree": 1, "too_close_to_tell": 16}, "mean_difference": -0.649, "mean_absolute_difference_as_percent_of_the_mean_size": 119.8, "mean_absolute_difference_in_changes_between_members_as_percent_of_their_mean_size": 24.2}, "HISS against r²SCAN": {"on_each_member's_sign": {"agree": 14, "disagree": 1, "too_close_to_tell": 1}, "on_each_pair's_order": {"agree": 93, "disagree": 9, "too_close_to_tell": 18}, "mean_difference": -0.583, "mean_absolute_difference_as_percent_of_the_mean_size": 107.6, "mean_absolute_difference_in_changes_between_members_as_percent_of_their_mean_size": 48.0}, "HSE06, relaxed against r²SCAN": {"on_each_member's_sign": {"agree": 13, "disagree": 0, "too_close_to_tell": 1}, "on_each_pair's_order": {"agree": 75, "disagree": 0, "too_close_to_tell": 16}, "mean_difference": -0.351, "mean_absolute_difference_as_percent_of_the_mean_size": 61.3, "mean_absolute_difference_in_changes_between_members_as_percent_of_their_mean_size": 19.7}}}, {"quantity": "the level (+1/−1) over the valence edge, in eV", "methods_and_checks": ["Plane-wave PAW DFT in our DFT code, in periodic amorphous cells of about 72 metal atoms that a learned potential quenched and r²SCAN relaxed. r²SCAN found the structures, and the hybrids are single points there. DD-PBE0 has 1/ε∞ of exact exchange, and HISS is a double range-separated hybrid. Each site is an O that was chosen at random, apart from its cell's others. \"HSE06, relaxed\" is no single point, but has each structure converged again in HSE06. At each charge DFT relaxed starting structures about the site. Where a first round of those gave a form of the wanted sort, with an even number of electrons, a learned potential proposed more. The lowest form of that sort was taken, which needn't be the lowest in the cell. Where hops were searched, it then settled, step by step, into any lower minimum that it reaches with its charge kept, either over less than 0.2 eV or, if that minimum is no hop away, by a way no higher than its lowest hop. The film wasn't annealed about it. At −1 it's the ion N³⁻ at the chosen O's site, or within 2.5 Å of it. At 0 that N has one hole, and at +1 it's bonded to a neighbouring O, wherever the two then lie. A lone N with two holes, or one that is bonded to several O, wasn't searched. A single hole counts as trapped if two atoms have at least 0.45 of its spin in r²SCAN, by Hirshfeld's moments. r²SCAN tends to spread a hole, and to distort the film too little about it. It may find none where a hybrid would, and the hybrids' single points may bind one too weakly. That, or a missed form, would make the correlation energy U too low. A formation energy has the Fermi level at the same method's conduction edge, counts N from ½N₂ and O from ½O₂ at rest, and has Kumagai and Oba's correction for a charge's images. A level (q/q′) is the Fermi level at which those charges' lowest forms tie. Unless they say otherwise, levels are counted from the same method's conduction edge in the perfect cell, with its atoms at rest, so a positive one is in the band. The valence edge is that cell's highest filled level, and a level under it means that the holes would rather be in the band. Two charges' forms may lie at different places, and what is calculated from both then includes the energy of that move. A site that has no such form, as one that traps nothing, has no value. At 30 sites of ten such defects in three compositions, r²SCAN's search was repeated with up to twice the starts and other random shakes. Of their 55 forms, 51 kept their energy within 0.05 eV. The other four differed by 0.3 to 0.5 eV (20 to 35% of r²SCAN's mean gap), two each way, so a search can miss a lower form. In cells four times as large, relaxed again in r²SCAN at the lower cutoff and with no new search, 55 formation energies moved by 0.13 eV, and 39 levels by 0.12 (root mean squares; both about 9% of that gap). Those of charged added O, of two holes and of two trapped electrons moved by up to 0.5. At the same structures, 16 r²SCAN levels differed in VASP by 0.04 eV, and 47 formation energies by 0.08 (root mean squares; 3 and 6% of that gap). From each method's conduction edge, 27 two-electron levels of added O, and of N, F or Cl in an O's place, lay on average 0.60 eV higher in r²SCAN than in the RPA with G₀W₀'s edge, and 0.42 higher in HSE06 (20 and 14% of G₀W₀'s gap). DD-PBE0's and HISS's differed from the RPA's by 2 and 4% of it (root mean squares). No energy or level of this defect in an amorphous film was compared with a measurement, so those and their trends with composition are unchecked. In crystals, the enthalpies of making Zn₃N₂, GaN and InN from their metals' oxides and N₂, with O₂ given off, were compared with measured ones, at 298 K and with r²SCAN's harmonic modes. HSE06's were 8% too low (0.39 eV for each N; a root mean square), which misses our bar of 0.2 eV, DD-PBE0's 8%, r²SCAN's 6% and HISS's 3%. HSE06's changes between metals were off by 22% of the measured changes, within our bar of 50%. In crystalline ZnO, the (0/−1) level's depth under the conduction edge was compared with a measured optical threshold. HSE06's was 45% too shallow (0.95 eV), which misses our bar of 0.3 eV, r²SCAN's 72%, DD-PBE0's 30% and HISS's 27%, though a threshold can overstate a level's depth. There HSE06 puts most of the neutral form's hole on N, as is observed. The level's change between oxides is unchecked. HSE06's gap of amorphous InGaZnO₄ is 21% under measured ones, and DD-PBE0's and HISS's are 8 to 9% over."], "members": [{"member": "cell 1, site 157 (In2GaZn)", "r²SCAN": 0.52, "HSE06": 1.45, "DD-PBE0": 1.92, "HISS": 1.91}, {"member": "cell 1, site 159 (In2Ga2)", "r²SCAN": 0.45, "HSE06": 1.33, "DD-PBE0": 1.81, "HISS": 1.8, "HSE06, relaxed": 1.38}, {"member": "cell 2, site 109 (In3Ga)", "r²SCAN": 0.45, "HSE06": 1.41, "DD-PBE0": 1.9, "HISS": 1.91}, {"member": "cell 2, site 82 (In2Zn)", "note": "Its charges' forms lie 2.9 Å apart.", "r²SCAN": 0.54, "HSE06": 1.41, "DD-PBE0": 1.9, "HISS": 1.85, "HSE06, relaxed": 1.48}, {"member": "cell 3, site 118 (In2Ga2)", "r²SCAN": 0.31, "HSE06": 1.22, "DD-PBE0": 1.71, "HISS": 1.77, "HSE06, relaxed": 1.27}, {"member": "cell 3, site 141 (In2GaZn)", "r²SCAN": 0.68, "HSE06": 1.55, "DD-PBE0": 2.03, "HISS": 2.01, "HSE06, relaxed": 1.6}, {"member": "cell 4, site 122 (In3Ga)", "r²SCAN": 0.66, "HSE06": 1.54, "DD-PBE0": 2.03, "HISS": 2.11, "HSE06, relaxed": 1.62}, {"member": "cell 4, site 167 (In2GaZn)", "r²SCAN": 0.59, "HSE06": 1.42, "DD-PBE0": 1.9, "HISS": 1.86, "HSE06, relaxed": 1.48}, {"member": "cell 5, site 109 (InGa2Zn)", "r²SCAN": 0.31, "HSE06": 1.26, "DD-PBE0": 1.75, "HISS": 1.77, "HSE06, relaxed": 1.31}, {"member": "cell 5, site 73 (In2Ga)", "r²SCAN": 1.14, "HSE06": 2.1, "DD-PBE0": 2.59, "HISS": 2.63, "HSE06, relaxed": 2.13}, {"member": "cell 6, site 108 (InGa2)", "r²SCAN": 0.87, "HSE06": 1.81, "DD-PBE0": 2.29, "HISS": 2.3, "HSE06, relaxed": 1.82}, {"member": "cell 6, site 150 (InGaZn)", "note": "Its charges' forms lie 2.3 Å apart.", "r²SCAN": 1.43, "HSE06": 2.44, "DD-PBE0": 2.95, "HISS": 3.12}, {"member": "cell 7, site 76 (In3)", "note": "Its charges' forms lie 2.2 Å apart.", "r²SCAN": 0.64, "HSE06": 1.64, "DD-PBE0": 2.14, "HISS": 2.25, "HSE06, relaxed": 1.65}, {"member": "cell 7, site 80 (In2Ga2)", "r²SCAN": 0.68, "HSE06": 1.57, "DD-PBE0": 2.04, "HISS": 1.99, "HSE06, relaxed": 1.58}, {"member": "cell 8, site 107 (InGaZn2)", "r²SCAN": 0.51, "HSE06": 1.42, "DD-PBE0": 1.9, "HISS": 1.84, "HSE06, relaxed": 1.46}, {"member": "cell 8, site 126 (InGa2)", "r²SCAN": 0.98, "HSE06": 1.91, "DD-PBE0": 2.4, "HISS": 2.42, "HSE06, relaxed": 1.95}], "agreement": {"margin": 0.05, "all methods": {"on_each_member's_sign": {"agree": 16, "disagree": 0}, "on_each_pair's_order": {"agree": 96, "disagree": 2, "too_close_to_tell": 22}}, "HSE06 against r²SCAN": {"on_each_member's_sign": {"agree": 16, "disagree": 0}, "on_each_pair's_order": {"agree": 101, "disagree": 0, "too_close_to_tell": 19}, "mean_difference": 0.92, "mean_absolute_difference_as_percent_of_the_mean_size": 136.8, "mean_absolute_difference_in_changes_between_members_as_percent_of_their_mean_size": 17.5}, "DD-PBE0 against r²SCAN": {"on_each_member's_sign": {"agree": 16, "disagree": 0}, "on_each_pair's_order": {"agree": 101, "disagree": 0, "too_close_to_tell": 19}, "mean_difference": 1.41, "mean_absolute_difference_as_percent_of_the_mean_size": 209.1, "mean_absolute_difference_in_changes_between_members_as_percent_of_their_mean_size": 19.7}, "HISS against r²SCAN": {"on_each_member's_sign": {"agree": 16, "disagree": 0}, "on_each_pair's_order": {"agree": 96, "disagree": 2, "too_close_to_tell": 22}, "mean_difference": 1.42, "mean_absolute_difference_as_percent_of_the_mean_size": 211.7, "mean_absolute_difference_in_changes_between_members_as_percent_of_their_mean_size": 37.9}, "HSE06, relaxed against r²SCAN": {"on_each_member's_sign": {"agree": 13, "disagree": 0}, "on_each_pair's_order": {"agree": 67, "disagree": 0, "too_close_to_tell": 11}, "mean_difference": 0.952, "mean_absolute_difference_as_percent_of_the_mean_size": 148.0, "mean_absolute_difference_in_changes_between_members_as_percent_of_their_mean_size": 15.4}}}, {"quantity": "the level (+1/0) over the valence edge, in eV", "methods_and_checks": ["Plane-wave PAW DFT in our DFT code, in periodic amorphous cells of about 72 metal atoms that a learned potential quenched and r²SCAN relaxed. r²SCAN found the structures, and the hybrids are single points there. DD-PBE0 has 1/ε∞ of exact exchange, and HISS is a double range-separated hybrid. Each site is an O that was chosen at random, apart from its cell's others. \"HSE06, relaxed\" is no single point, but has each structure converged again in HSE06. At each charge DFT relaxed starting structures about the site. Where a first round of those gave a form of the wanted sort, with an even number of electrons, a learned potential proposed more. The lowest form of that sort was taken, which needn't be the lowest in the cell. Where hops were searched, it then settled, step by step, into any lower minimum that it reaches with its charge kept, either over less than 0.2 eV or, if that minimum is no hop away, by a way no higher than its lowest hop. The film wasn't annealed about it. At −1 it's the ion N³⁻ at the chosen O's site, or within 2.5 Å of it. At 0 that N has one hole, and at +1 it's bonded to a neighbouring O, wherever the two then lie. A lone N with two holes, or one that is bonded to several O, wasn't searched. A single hole counts as trapped if two atoms have at least 0.45 of its spin in r²SCAN, by Hirshfeld's moments. r²SCAN tends to spread a hole, and to distort the film too little about it. It may find none where a hybrid would, and the hybrids' single points may bind one too weakly. That, or a missed form, would make the correlation energy U too low. A formation energy has the Fermi level at the same method's conduction edge, counts N from ½N₂ and O from ½O₂ at rest, and has Kumagai and Oba's correction for a charge's images. A level (q/q′) is the Fermi level at which those charges' lowest forms tie. Unless they say otherwise, levels are counted from the same method's conduction edge in the perfect cell, with its atoms at rest, so a positive one is in the band. The valence edge is that cell's highest filled level, and a level under it means that the holes would rather be in the band. Two charges' forms may lie at different places, and what is calculated from both then includes the energy of that move. A site that has no such form, as one that traps nothing, has no value. At 30 sites of ten such defects in three compositions, r²SCAN's search was repeated with up to twice the starts and other random shakes. Of their 55 forms, 51 kept their energy within 0.05 eV. The other four differed by 0.3 to 0.5 eV (20 to 35% of r²SCAN's mean gap), two each way, so a search can miss a lower form. In cells four times as large, relaxed again in r²SCAN at the lower cutoff and with no new search, 55 formation energies moved by 0.13 eV, and 39 levels by 0.12 (root mean squares; both about 9% of that gap). Those of charged added O, of two holes and of two trapped electrons moved by up to 0.5. At the same structures, 16 r²SCAN levels differed in VASP by 0.04 eV, and 47 formation energies by 0.08 (root mean squares; 3 and 6% of that gap). From each method's conduction edge, 27 two-electron levels of added O, and of N, F or Cl in an O's place, lay on average 0.60 eV higher in r²SCAN than in the RPA with G₀W₀'s edge, and 0.42 higher in HSE06 (20 and 14% of G₀W₀'s gap). DD-PBE0's and HISS's differed from the RPA's by 2 and 4% of it (root mean squares). No energy or level of this defect in an amorphous film was compared with a measurement, so those and their trends with composition are unchecked. In crystals, the enthalpies of making Zn₃N₂, GaN and InN from their metals' oxides and N₂, with O₂ given off, were compared with measured ones, at 298 K and with r²SCAN's harmonic modes. HSE06's were 8% too low (0.39 eV for each N; a root mean square), which misses our bar of 0.2 eV, DD-PBE0's 8%, r²SCAN's 6% and HISS's 3%. HSE06's changes between metals were off by 22% of the measured changes, within our bar of 50%. In crystalline ZnO, the (0/−1) level's depth under the conduction edge was compared with a measured optical threshold. HSE06's was 45% too shallow (0.95 eV), which misses our bar of 0.3 eV, r²SCAN's 72%, DD-PBE0's 30% and HISS's 27%, though a threshold can overstate a level's depth. There HSE06 puts most of the neutral form's hole on N, as is observed. The level's change between oxides is unchecked. HSE06's gap of amorphous InGaZnO₄ is 21% under measured ones, and DD-PBE0's and HISS's are 8 to 9% over."], "members": [{"member": "cell 1, site 157 (In2GaZn)", "r²SCAN": 0.53, "HSE06": 1.57, "DD-PBE0": 2.03, "HISS": 1.88}, {"member": "cell 1, site 159 (In2Ga2)", "r²SCAN": 0.26, "HSE06": 1.29, "DD-PBE0": 1.76, "HISS": 1.65, "HSE06, relaxed": 1.36}, {"member": "cell 2, site 109 (In3Ga)", "r²SCAN": 0.36, "HSE06": 1.47, "DD-PBE0": 1.94, "HISS": 1.85, "HSE06, relaxed": 1.54}, {"member": "cell 2, site 82 (In2Zn)", "note": "Its charges' forms lie 2.9 Å apart.", "r²SCAN": 0.58, "HSE06": 1.6, "DD-PBE0": 2.08, "HISS": 1.93, "HSE06, relaxed": 1.67}, {"member": "cell 3, site 118 (In2Ga2)", "r²SCAN": 0.21, "HSE06": 1.23, "DD-PBE0": 1.7, "HISS": 1.59, "HSE06, relaxed": 1.3}, {"member": "cell 3, site 141 (In2GaZn)", "r²SCAN": 0.6, "HSE06": 1.55, "DD-PBE0": 2.0, "HISS": 1.79, "HSE06, relaxed": 1.6}, {"member": "cell 4, site 122 (In3Ga)", "r²SCAN": 0.21, "HSE06": 1.3, "DD-PBE0": 1.78, "HISS": 1.78, "HSE06, relaxed": 1.38}, {"member": "cell 4, site 167 (In2GaZn)", "r²SCAN": 0.38, "HSE06": 1.35, "DD-PBE0": 1.82, "HISS": 1.73, "HSE06, relaxed": 1.42}, {"member": "cell 5, site 109 (InGa2Zn)", "r²SCAN": 0.14, "HSE06": 1.22, "DD-PBE0": 1.68, "HISS": 1.56, "HSE06, relaxed": 1.28}, {"member": "cell 5, site 73 (In2Ga)", "r²SCAN": 0.88, "HSE06": 1.94, "DD-PBE0": 2.41, "HISS": 2.32, "HSE06, relaxed": 1.98}, {"member": "cell 6, site 108 (InGa2)", "r²SCAN": 0.57, "HSE06": 1.59, "DD-PBE0": 2.05, "HISS": 1.86, "HSE06, relaxed": 1.61}, {"member": "cell 6, site 150 (InGaZn)", "r²SCAN": 1.43, "HSE06": 2.52, "DD-PBE0": 2.99, "HISS": 2.95, "HSE06, relaxed": 2.52}, {"member": "cell 7, site 76 (In3)", "note": "Its charges' forms lie 2.4 Å apart.", "r²SCAN": 0.71, "HSE06": 1.88, "DD-PBE0": 2.37, "HISS": 2.4, "HSE06, relaxed": 1.87}, {"member": "cell 7, site 80 (In2Ga2)", "r²SCAN": 0.69, "HSE06": 1.75, "DD-PBE0": 2.21, "HISS": 2.07, "HSE06, relaxed": 1.77}, {"member": "cell 8, site 107 (InGaZn2)", "r²SCAN": 0.38, "HSE06": 1.5, "DD-PBE0": 1.96, "HISS": 1.82, "HSE06, relaxed": 1.51}, {"member": "cell 8, site 126 (InGa2)", "r²SCAN": 0.8, "HSE06": 1.81, "DD-PBE0": 2.28, "HISS": 2.19, "HSE06, relaxed": 1.86}], "agreement": {"margin": 0.05, "all methods": {"on_each_member's_sign": {"agree": 16, "disagree": 0}, "on_each_pair's_order": {"agree": 96, "disagree": 4, "too_close_to_tell": 20}}, "HSE06 against r²SCAN": {"on_each_member's_sign": {"agree": 16, "disagree": 0}, "on_each_pair's_order": {"agree": 103, "disagree": 1, "too_close_to_tell": 16}, "mean_difference": 1.05, "mean_absolute_difference_as_percent_of_the_mean_size": 192.9, "mean_absolute_difference_in_changes_between_members_as_percent_of_their_mean_size": 18.5}, "DD-PBE0 against r²SCAN": {"on_each_member's_sign": {"agree": 16, "disagree": 0}, "on_each_pair's_order": {"agree": 102, "disagree": 1, "too_close_to_tell": 17}, "mean_difference": 1.52, "mean_absolute_difference_as_percent_of_the_mean_size": 278.7, "mean_absolute_difference_in_changes_between_members_as_percent_of_their_mean_size": 19.8}, "HISS against r²SCAN": {"on_each_member's_sign": {"agree": 16, "disagree": 0}, "on_each_pair's_order": {"agree": 96, "disagree": 4, "too_close_to_tell": 20}, "mean_difference": 1.42, "mean_absolute_difference_as_percent_of_the_mean_size": 259.3, "mean_absolute_difference_in_changes_between_members_as_percent_of_their_mean_size": 35.9}, "HSE06, relaxed against r²SCAN": {"on_each_member's_sign": {"agree": 15, "disagree": 0}, "on_each_pair's_order": {"agree": 92, "disagree": 0, "too_close_to_tell": 13}, "mean_difference": 1.1, "mean_absolute_difference_as_percent_of_the_mean_size": 200.9, "mean_absolute_difference_in_changes_between_members_as_percent_of_their_mean_size": 16.2}}}, {"quantity": "the level (0/−1) over the valence edge, in eV", "methods_and_checks": ["Plane-wave PAW DFT in our DFT code, in periodic amorphous cells of about 72 metal atoms that a learned potential quenched and r²SCAN relaxed. r²SCAN found the structures, and the hybrids are single points there. DD-PBE0 has 1/ε∞ of exact exchange, and HISS is a double range-separated hybrid. Each site is an O that was chosen at random, apart from its cell's others. \"HSE06, relaxed\" is no single point, but has each structure converged again in HSE06. At each charge DFT relaxed starting structures about the site. Where a first round of those gave a form of the wanted sort, with an even number of electrons, a learned potential proposed more. The lowest form of that sort was taken, which needn't be the lowest in the cell. Where hops were searched, it then settled, step by step, into any lower minimum that it reaches with its charge kept, either over less than 0.2 eV or, if that minimum is no hop away, by a way no higher than its lowest hop. The film wasn't annealed about it. At −1 it's the ion N³⁻ at the chosen O's site, or within 2.5 Å of it. At 0 that N has one hole, and at +1 it's bonded to a neighbouring O, wherever the two then lie. A lone N with two holes, or one that is bonded to several O, wasn't searched. A single hole counts as trapped if two atoms have at least 0.45 of its spin in r²SCAN, by Hirshfeld's moments. r²SCAN tends to spread a hole, and to distort the film too little about it. It may find none where a hybrid would, and the hybrids' single points may bind one too weakly. That, or a missed form, would make the correlation energy U too low. A formation energy has the Fermi level at the same method's conduction edge, counts N from ½N₂ and O from ½O₂ at rest, and has Kumagai and Oba's correction for a charge's images. A level (q/q′) is the Fermi level at which those charges' lowest forms tie. Unless they say otherwise, levels are counted from the same method's conduction edge in the perfect cell, with its atoms at rest, so a positive one is in the band. The valence edge is that cell's highest filled level, and a level under it means that the holes would rather be in the band. Two charges' forms may lie at different places, and what is calculated from both then includes the energy of that move. A site that has no such form, as one that traps nothing, has no value. At 30 sites of ten such defects in three compositions, r²SCAN's search was repeated with up to twice the starts and other random shakes. Of their 55 forms, 51 kept their energy within 0.05 eV. The other four differed by 0.3 to 0.5 eV (20 to 35% of r²SCAN's mean gap), two each way, so a search can miss a lower form. In cells four times as large, relaxed again in r²SCAN at the lower cutoff and with no new search, 55 formation energies moved by 0.13 eV, and 39 levels by 0.12 (root mean squares; both about 9% of that gap). Those of charged added O, of two holes and of two trapped electrons moved by up to 0.5. At the same structures, 16 r²SCAN levels differed in VASP by 0.04 eV, and 47 formation energies by 0.08 (root mean squares; 3 and 6% of that gap). From each method's conduction edge, 27 two-electron levels of added O, and of N, F or Cl in an O's place, lay on average 0.60 eV higher in r²SCAN than in the RPA with G₀W₀'s edge, and 0.42 higher in HSE06 (20 and 14% of G₀W₀'s gap). DD-PBE0's and HISS's differed from the RPA's by 2 and 4% of it (root mean squares). No energy or level of this defect in an amorphous film was compared with a measurement, so those and their trends with composition are unchecked. In crystals, the enthalpies of making Zn₃N₂, GaN and InN from their metals' oxides and N₂, with O₂ given off, were compared with measured ones, at 298 K and with r²SCAN's harmonic modes. HSE06's were 8% too low (0.39 eV for each N; a root mean square), which misses our bar of 0.2 eV, DD-PBE0's 8%, r²SCAN's 6% and HISS's 3%. HSE06's changes between metals were off by 22% of the measured changes, within our bar of 50%. In crystalline ZnO, the (0/−1) level's depth under the conduction edge was compared with a measured optical threshold. HSE06's was 45% too shallow (0.95 eV), which misses our bar of 0.3 eV, r²SCAN's 72%, DD-PBE0's 30% and HISS's 27%, though a threshold can overstate a level's depth. There HSE06 puts most of the neutral form's hole on N, as is observed. The level's change between oxides is unchecked. HSE06's gap of amorphous InGaZnO₄ is 21% under measured ones, and DD-PBE0's and HISS's are 8 to 9% over."], "members": [{"member": "cell 1, site 157 (In2GaZn)", "r²SCAN": 0.51, "HSE06": 1.32, "DD-PBE0": 1.82, "HISS": 1.94, "HSE06, relaxed": 1.36}, {"member": "cell 1, site 159 (In2Ga2)", "r²SCAN": 0.64, "HSE06": 1.38, "DD-PBE0": 1.87, "HISS": 1.95, "HSE06, relaxed": 1.41}, {"member": "cell 2, site 109 (In3Ga)", "r²SCAN": 0.55, "HSE06": 1.35, "DD-PBE0": 1.85, "HISS": 1.97}, {"member": "cell 2, site 82 (In2Zn)", "r²SCAN": 0.49, "HSE06": 1.22, "DD-PBE0": 1.73, "HISS": 1.77, "HSE06, relaxed": 1.28}, {"member": "cell 3, site 118 (In2Ga2)", "r²SCAN": 0.41, "HSE06": 1.21, "DD-PBE0": 1.72, "HISS": 1.94, "HSE06, relaxed": 1.25}, {"member": "cell 3, site 141 (In2GaZn)", "r²SCAN": 0.77, "HSE06": 1.55, "DD-PBE0": 2.06, "HISS": 2.23, "HSE06, relaxed": 1.6}, {"member": "cell 4, site 122 (In3Ga)", "note": "Its charges' forms lie 2.7 Å apart.", "r²SCAN": 1.11, "HSE06": 1.79, "DD-PBE0": 2.29, "HISS": 2.44, "HSE06, relaxed": 1.86}, {"member": "cell 4, site 167 (In2GaZn)", "r²SCAN": 0.81, "HSE06": 1.49, "DD-PBE0": 1.98, "HISS": 1.99, "HSE06, relaxed": 1.54}, {"member": "cell 5, site 109 (InGa2Zn)", "r²SCAN": 0.49, "HSE06": 1.31, "DD-PBE0": 1.82, "HISS": 1.98, "HSE06, relaxed": 1.33}, {"member": "cell 5, site 73 (In2Ga)", "r²SCAN": 1.4, "HSE06": 2.26, "DD-PBE0": 2.77, "HISS": 2.93, "HSE06, relaxed": 2.27}, {"member": "cell 6, site 108 (InGa2)", "r²SCAN": 1.17, "HSE06": 2.02, "DD-PBE0": 2.54, "HISS": 2.75, "HSE06, relaxed": 2.04}, {"member": "cell 6, site 150 (InGaZn)", "r²SCAN": 1.43, "HSE06": 2.37, "DD-PBE0": 2.9, "HISS": 3.28}, {"member": "cell 7, site 76 (In3)", "r²SCAN": 0.57, "HSE06": 1.4, "DD-PBE0": 1.91, "HISS": 2.11, "HSE06, relaxed": 1.42}, {"member": "cell 7, site 80 (In2Ga2)", "r²SCAN": 0.67, "HSE06": 1.38, "DD-PBE0": 1.86, "HISS": 1.91, "HSE06, relaxed": 1.39}, {"member": "cell 8, site 107 (InGaZn2)", "r²SCAN": 0.63, "HSE06": 1.35, "DD-PBE0": 1.83, "HISS": 1.87, "HSE06, relaxed": 1.4}, {"member": "cell 8, site 126 (InGa2)", "r²SCAN": 1.15, "HSE06": 2.01, "DD-PBE0": 2.52, "HISS": 2.66, "HSE06, relaxed": 2.04}], "agreement": {"margin": 0.05, "all methods": {"on_each_member's_sign": {"agree": 16, "disagree": 0}, "on_each_pair's_order": {"agree": 82, "disagree": 11, "too_close_to_tell": 27}}, "HSE06 against r²SCAN": {"on_each_member's_sign": {"agree": 16, "disagree": 0}, "on_each_pair's_order": {"agree": 98, "disagree": 0, "too_close_to_tell": 22}, "mean_difference": 0.788, "mean_absolute_difference_as_percent_of_the_mean_size": 98.5, "mean_absolute_difference_in_changes_between_members_as_percent_of_their_mean_size": 22.3}, "DD-PBE0 against r²SCAN": {"on_each_member's_sign": {"agree": 16, "disagree": 0}, "on_each_pair's_order": {"agree": 94, "disagree": 1, "too_close_to_tell": 25}, "mean_difference": 1.29, "mean_absolute_difference_as_percent_of_the_mean_size": 161.5, "mean_absolute_difference_in_changes_between_members_as_percent_of_their_mean_size": 25.6}, "HISS against r²SCAN": {"on_each_member's_sign": {"agree": 16, "disagree": 0}, "on_each_pair's_order": {"agree": 82, "disagree": 11, "too_close_to_tell": 27}, "mean_difference": 1.43, "mean_absolute_difference_as_percent_of_the_mean_size": 179.1, "mean_absolute_difference_in_changes_between_members_as_percent_of_their_mean_size": 49.4}, "HSE06, relaxed against r²SCAN": {"on_each_member's_sign": {"agree": 14, "disagree": 0}, "on_each_pair's_order": {"agree": 75, "disagree": 0, "too_close_to_tell": 16}, "mean_difference": 0.812, "mean_absolute_difference_as_percent_of_the_mean_size": 105.1, "mean_absolute_difference_in_changes_between_members_as_percent_of_their_mean_size": 18.5}}}, {"quantity": "the correlation energy U, which is the second electron's level less the first's, in eV", "methods_and_checks": ["Plane-wave PAW DFT in our DFT code, in periodic amorphous cells of about 72 metal atoms that a learned potential quenched and r²SCAN relaxed. r²SCAN found the structures, and the hybrids are single points there. DD-PBE0 has 1/ε∞ of exact exchange, and HISS is a double range-separated hybrid. Each site is an O that was chosen at random, apart from its cell's others. \"HSE06, relaxed\" is no single point, but has each structure converged again in HSE06. At each charge DFT relaxed starting structures about the site. Where a first round of those gave a form of the wanted sort, with an even number of electrons, a learned potential proposed more. The lowest form of that sort was taken, which needn't be the lowest in the cell. Where hops were searched, it then settled, step by step, into any lower minimum that it reaches with its charge kept, either over less than 0.2 eV or, if that minimum is no hop away, by a way no higher than its lowest hop. The film wasn't annealed about it. At −1 it's the ion N³⁻ at the chosen O's site, or within 2.5 Å of it. At 0 that N has one hole, and at +1 it's bonded to a neighbouring O, wherever the two then lie. A lone N with two holes, or one that is bonded to several O, wasn't searched. A single hole counts as trapped if two atoms have at least 0.45 of its spin in r²SCAN, by Hirshfeld's moments. r²SCAN tends to spread a hole, and to distort the film too little about it. It may find none where a hybrid would, and the hybrids' single points may bind one too weakly. That, or a missed form, would make the correlation energy U too low. A formation energy has the Fermi level at the same method's conduction edge, counts N from ½N₂ and O from ½O₂ at rest, and has Kumagai and Oba's correction for a charge's images. A level (q/q′) is the Fermi level at which those charges' lowest forms tie. Unless they say otherwise, levels are counted from the same method's conduction edge in the perfect cell, with its atoms at rest, so a positive one is in the band. The valence edge is that cell's highest filled level, and a level under it means that the holes would rather be in the band. Two charges' forms may lie at different places, and what is calculated from both then includes the energy of that move. A site that has no such form, as one that traps nothing, has no value. At 30 sites of ten such defects in three compositions, r²SCAN's search was repeated with up to twice the starts and other random shakes. Of their 55 forms, 51 kept their energy within 0.05 eV. The other four differed by 0.3 to 0.5 eV (20 to 35% of r²SCAN's mean gap), two each way, so a search can miss a lower form. In cells four times as large, relaxed again in r²SCAN at the lower cutoff and with no new search, 55 formation energies moved by 0.13 eV, and 39 levels by 0.12 (root mean squares; both about 9% of that gap). Those of charged added O, of two holes and of two trapped electrons moved by up to 0.5. At the same structures, 16 r²SCAN levels differed in VASP by 0.04 eV, and 47 formation energies by 0.08 (root mean squares; 3 and 6% of that gap). From each method's conduction edge, 27 two-electron levels of added O, and of N, F or Cl in an O's place, lay on average 0.60 eV higher in r²SCAN than in the RPA with G₀W₀'s edge, and 0.42 higher in HSE06 (20 and 14% of G₀W₀'s gap). DD-PBE0's and HISS's differed from the RPA's by 2 and 4% of it (root mean squares). No energy or level of this defect in an amorphous film was compared with a measurement, so those and their trends with composition are unchecked. In crystals, the enthalpies of making Zn₃N₂, GaN and InN from their metals' oxides and N₂, with O₂ given off, were compared with measured ones, at 298 K and with r²SCAN's harmonic modes. HSE06's were 8% too low (0.39 eV for each N; a root mean square), which misses our bar of 0.2 eV, DD-PBE0's 8%, r²SCAN's 6% and HISS's 3%. HSE06's changes between metals were off by 22% of the measured changes, within our bar of 50%. In crystalline ZnO, the (0/−1) level's depth under the conduction edge was compared with a measured optical threshold. HSE06's was 45% too shallow (0.95 eV), which misses our bar of 0.3 eV, r²SCAN's 72%, DD-PBE0's 30% and HISS's 27%, though a threshold can overstate a level's depth. There HSE06 puts most of the neutral form's hole on N, as is observed. The level's change between oxides is unchecked. HSE06's gap of amorphous InGaZnO₄ is 21% under measured ones, and DD-PBE0's and HISS's are 8 to 9% over."], "members": [{"member": "cell 1, site 157 (In2GaZn)", "r²SCAN": -0.01, "HSE06": -0.25, "DD-PBE0": -0.2, "HISS": 0.06}, {"member": "cell 1, site 159 (In2Ga2)", "r²SCAN": 0.38, "HSE06": 0.08, "DD-PBE0": 0.11, "HISS": 0.3, "HSE06, relaxed": 0.06}, {"member": "cell 2, site 109 (In3Ga)", "r²SCAN": 0.19, "HSE06": -0.11, "DD-PBE0": -0.09, "HISS": 0.11}, {"member": "cell 2, site 82 (In2Zn)", "note": "Its charges' forms lie up to 2.9 Å apart.", "r²SCAN": -0.09, "HSE06": -0.38, "DD-PBE0": -0.35, "HISS": -0.16, "HSE06, relaxed": -0.39}, {"member": "cell 3, site 118 (In2Ga2)", "r²SCAN": 0.2, "HSE06": -0.03, "DD-PBE0": 0.02, "HISS": 0.35, "HSE06, relaxed": -0.05}, {"member": "cell 3, site 141 (In2GaZn)", "r²SCAN": 0.17, "HSE06": 0.0, "DD-PBE0": 0.05, "HISS": 0.44, "HSE06, relaxed": 0.0}, {"member": "cell 4, site 122 (In3Ga)", "note": "Its charges' forms lie up to 2.7 Å apart.", "r²SCAN": 0.9, "HSE06": 0.49, "DD-PBE0": 0.51, "HISS": 0.66, "HSE06, relaxed": 0.48}, {"member": "cell 4, site 167 (In2GaZn)", "r²SCAN": 0.43, "HSE06": 0.14, "DD-PBE0": 0.16, "HISS": 0.26, "HSE06, relaxed": 0.12}, {"member": "cell 5, site 109 (InGa2Zn)", "r²SCAN": 0.34, "HSE06": 0.1, "DD-PBE0": 0.14, "HISS": 0.42, "HSE06, relaxed": 0.05}, {"member": "cell 5, site 73 (In2Ga)", "r²SCAN": 0.52, "HSE06": 0.32, "DD-PBE0": 0.36, "HISS": 0.61, "HSE06, relaxed": 0.29}, {"member": "cell 6, site 108 (InGa2)", "r²SCAN": 0.6, "HSE06": 0.43, "DD-PBE0": 0.49, "HISS": 0.89, "HSE06, relaxed": 0.43}, {"member": "cell 6, site 150 (InGaZn)", "note": "Its charges' forms lie up to 2.3 Å apart.", "r²SCAN": -0.01, "HSE06": -0.15, "DD-PBE0": -0.09, "HISS": 0.33}, {"member": "cell 7, site 76 (In3)", "note": "Its charges' forms lie up to 2.4 Å apart.", "r²SCAN": -0.14, "HSE06": -0.48, "DD-PBE0": -0.45, "HISS": -0.29, "HSE06, relaxed": -0.46}, {"member": "cell 7, site 80 (In2Ga2)", "r²SCAN": -0.01, "HSE06": -0.37, "DD-PBE0": -0.35, "HISS": -0.16, "HSE06, relaxed": -0.39}, {"member": "cell 8, site 107 (InGaZn2)", "r²SCAN": 0.25, "HSE06": -0.15, "DD-PBE0": -0.13, "HISS": 0.05, "HSE06, relaxed": -0.12}, {"member": "cell 8, site 126 (InGa2)", "r²SCAN": 0.35, "HSE06": 0.2, "DD-PBE0": 0.24, "HISS": 0.48, "HSE06, relaxed": 0.18}], "agreement": {"margin": 0.05, "all methods": {"on_each_member's_sign": {"agree": 8, "disagree": 4, "too_close_to_tell": 4}, "on_each_pair's_order": {"agree": 88, "disagree": 11, "too_close_to_tell": 21}}, "HSE06 against r²SCAN": {"on_each_member's_sign": {"agree": 9, "disagree": 2, "too_close_to_tell": 5}, "on_each_pair's_order": {"agree": 101, "disagree": 2, "too_close_to_tell": 17}, "mean_difference": -0.264, "mean_absolute_difference_as_percent_of_the_mean_size": 92.2, "mean_absolute_difference_in_changes_between_members_as_percent_of_their_mean_size": 31.6}, "DD-PBE0 against r²SCAN": {"on_each_member's_sign": {"agree": 9, "disagree": 2, "too_close_to_tell": 5}, "on_each_pair's_order": {"agree": 100, "disagree": 2, "too_close_to_tell": 18}, "mean_difference": -0.228, "mean_absolute_difference_as_percent_of_the_mean_size": 79.5, "mean_absolute_difference_in_changes_between_members_as_percent_of_their_mean_size": 36.3}, "HISS against r²SCAN": {"on_each_member's_sign": {"agree": 12, "disagree": 0, "too_close_to_tell": 4}, "on_each_pair's_order": {"agree": 88, "disagree": 11, "too_close_to_tell": 21}, "mean_difference": 0.0175, "mean_absolute_difference_as_percent_of_the_mean_size": 55.8, "mean_absolute_difference_in_changes_between_members_as_percent_of_their_mean_size": 67.7}, "HSE06, relaxed against r²SCAN": {"on_each_member's_sign": {"agree": 8, "disagree": 1, "too_close_to_tell": 4}, "on_each_pair's_order": {"agree": 66, "disagree": 2, "too_close_to_tell": 10}, "mean_difference": -0.285, "mean_absolute_difference_as_percent_of_the_mean_size": 84.5, "mean_absolute_difference_in_changes_between_members_as_percent_of_their_mean_size": 29.0}}}, {"quantity": "the formation energy at charge +1, in eV", "methods_and_checks": ["Plane-wave PAW DFT in our DFT code, in periodic amorphous cells of about 72 metal atoms that a learned potential quenched and r²SCAN relaxed. r²SCAN found the structures, and the hybrids are single points there. DD-PBE0 has 1/ε∞ of exact exchange, and HISS is a double range-separated hybrid. Each site is an O that was chosen at random, apart from its cell's others. \"HSE06, relaxed\" is no single point, but has each structure converged again in HSE06. At each charge DFT relaxed starting structures about the site. Where a first round of those gave a form of the wanted sort, with an even number of electrons, a learned potential proposed more. The lowest form of that sort was taken, which needn't be the lowest in the cell. Where hops were searched, it then settled, step by step, into any lower minimum that it reaches with its charge kept, either over less than 0.2 eV or, if that minimum is no hop away, by a way no higher than its lowest hop. The film wasn't annealed about it. At −1 it's the ion N³⁻ at the chosen O's site, or within 2.5 Å of it. At 0 that N has one hole, and at +1 it's bonded to a neighbouring O, wherever the two then lie. A lone N with two holes, or one that is bonded to several O, wasn't searched. A single hole counts as trapped if two atoms have at least 0.45 of its spin in r²SCAN, by Hirshfeld's moments. r²SCAN tends to spread a hole, and to distort the film too little about it. It may find none where a hybrid would, and the hybrids' single points may bind one too weakly. That, or a missed form, would make the correlation energy U too low. A formation energy has the Fermi level at the same method's conduction edge, counts N from ½N₂ and O from ½O₂ at rest, and has Kumagai and Oba's correction for a charge's images. A level (q/q′) is the Fermi level at which those charges' lowest forms tie. Unless they say otherwise, levels are counted from the same method's conduction edge in the perfect cell, with its atoms at rest, so a positive one is in the band. The valence edge is that cell's highest filled level, and a level under it means that the holes would rather be in the band. Two charges' forms may lie at different places, and what is calculated from both then includes the energy of that move. A site that has no such form, as one that traps nothing, has no value. At 30 sites of ten such defects in three compositions, r²SCAN's search was repeated with up to twice the starts and other random shakes. Of their 55 forms, 51 kept their energy within 0.05 eV. The other four differed by 0.3 to 0.5 eV (20 to 35% of r²SCAN's mean gap), two each way, so a search can miss a lower form. In cells four times as large, relaxed again in r²SCAN at the lower cutoff and with no new search, 55 formation energies moved by 0.13 eV, and 39 levels by 0.12 (root mean squares; both about 9% of that gap). Those of charged added O, of two holes and of two trapped electrons moved by up to 0.5. At the same structures, 16 r²SCAN levels differed in VASP by 0.04 eV, and 47 formation energies by 0.08 (root mean squares; 3 and 6% of that gap). From each method's conduction edge, 27 two-electron levels of added O, and of N, F or Cl in an O's place, lay on average 0.60 eV higher in r²SCAN than in the RPA with G₀W₀'s edge, and 0.42 higher in HSE06 (20 and 14% of G₀W₀'s gap). DD-PBE0's and HISS's differed from the RPA's by 2 and 4% of it (root mean squares). No energy or level of this defect in an amorphous film was compared with a measurement, so those and their trends with composition are unchecked. In crystals, the enthalpies of making Zn₃N₂, GaN and InN from their metals' oxides and N₂, with O₂ given off, were compared with measured ones, at 298 K and with r²SCAN's harmonic modes. HSE06's were 8% too low (0.39 eV for each N; a root mean square), which misses our bar of 0.2 eV, DD-PBE0's 8%, r²SCAN's 6% and HISS's 3%. HSE06's changes between metals were off by 22% of the measured changes, within our bar of 50%. In crystalline ZnO, the (0/−1) level's depth under the conduction edge was compared with a measured optical threshold. HSE06's was 45% too shallow (0.95 eV), which misses our bar of 0.3 eV, r²SCAN's 72%, DD-PBE0's 30% and HISS's 27%, though a threshold can overstate a level's depth. There HSE06 puts most of the neutral form's hole on N, as is observed. The level's change between oxides is unchecked. HSE06's gap of amorphous InGaZnO₄ is 21% under measured ones, and DD-PBE0's and HISS's are 8 to 9% over."], "members": [{"member": "cell 1, site 157 (In2GaZn)", "r²SCAN": 5.2, "HSE06": 5.26, "DD-PBE0": 5.65, "HISS": 5.84}, {"member": "cell 1, site 159 (In2Ga2)", "r²SCAN": 5.82, "HSE06": 5.95, "DD-PBE0": 6.35, "HISS": 6.62, "HSE06, relaxed": 5.98}, {"member": "cell 2, site 109 (In3Ga)", "r²SCAN": 5.74, "HSE06": 5.8, "DD-PBE0": 6.2, "HISS": 6.46, "HSE06, relaxed": 5.82}, {"member": "cell 2, site 82 (In2Zn)", "r²SCAN": 5.02, "HSE06": 5.15, "DD-PBE0": 5.53, "HISS": 5.77, "HSE06, relaxed": 5.18}, {"member": "cell 3, site 118 (In2Ga2)", "r²SCAN": 5.79, "HSE06": 5.85, "DD-PBE0": 6.24, "HISS": 6.46, "HSE06, relaxed": 5.88}, {"member": "cell 3, site 141 (In2GaZn)", "r²SCAN": 5.61, "HSE06": 5.74, "DD-PBE0": 6.14, "HISS": 6.47, "HSE06, relaxed": 5.78}, {"member": "cell 4, site 122 (In3Ga)", "r²SCAN": 5.76, "HSE06": 5.8, "DD-PBE0": 6.19, "HISS": 6.39, "HSE06, relaxed": 5.82}, {"member": "cell 4, site 167 (In2GaZn)", "r²SCAN": 5.62, "HSE06": 5.73, "DD-PBE0": 6.13, "HISS": 6.41, "HSE06, relaxed": 5.8}, {"member": "cell 5, site 109 (InGa2Zn)", "r²SCAN": 5.65, "HSE06": 5.75, "DD-PBE0": 6.15, "HISS": 6.39, "HSE06, relaxed": 5.74}, {"member": "cell 5, site 73 (In2Ga)", "r²SCAN": 5.04, "HSE06": 5.13, "DD-PBE0": 5.53, "HISS": 5.79, "HSE06, relaxed": 5.15}, {"member": "cell 6, site 108 (InGa2)", "r²SCAN": 5.23, "HSE06": 5.36, "DD-PBE0": 5.77, "HISS": 6.12, "HSE06, relaxed": 5.41}, {"member": "cell 6, site 150 (InGaZn)", "r²SCAN": 4.3, "HSE06": 4.38, "DD-PBE0": 4.77, "HISS": 4.94, "HSE06, relaxed": 4.45}, {"member": "cell 7, site 76 (In3)", "r²SCAN": 5.12, "HSE06": 5.09, "DD-PBE0": 5.46, "HISS": 5.56, "HSE06, relaxed": 5.12}, {"member": "cell 7, site 80 (In2Ga2)", "r²SCAN": 5.37, "HSE06": 5.52, "DD-PBE0": 5.94, "HISS": 6.29, "HSE06, relaxed": 5.54}, {"member": "cell 8, site 107 (InGaZn2)", "r²SCAN": 5.98, "HSE06": 6.17, "DD-PBE0": 6.58, "HISS": 6.92, "HSE06, relaxed": 6.19}, {"member": "cell 8, site 126 (InGa2)", "r²SCAN": 4.92, "HSE06": 5.08, "DD-PBE0": 5.47, "HISS": 5.67, "HSE06, relaxed": 5.1}], "agreement": {"margin": 0.05, "all methods": {"on_each_member's_sign": {"agree": 16, "disagree": 0}, "on_each_pair's_order": {"agree": 98, "disagree": 4, "too_close_to_tell": 18}}, "HSE06 against r²SCAN": {"on_each_member's_sign": {"agree": 16, "disagree": 0}, "on_each_pair's_order": {"agree": 105, "disagree": 1, "too_close_to_tell": 14}, "mean_difference": 0.0994, "mean_absolute_difference_as_percent_of_the_mean_size": 1.9, "mean_absolute_difference_in_changes_between_members_as_percent_of_their_mean_size": 12.3}, "DD-PBE0 against r²SCAN": {"on_each_member's_sign": {"agree": 16, "disagree": 0}, "on_each_pair's_order": {"agree": 105, "disagree": 2, "too_close_to_tell": 13}, "mean_difference": 0.496, "mean_absolute_difference_as_percent_of_the_mean_size": 9.2, "mean_absolute_difference_in_changes_between_members_as_percent_of_their_mean_size": 14.2}, "HISS against r²SCAN": {"on_each_member's_sign": {"agree": 16, "disagree": 0}, "on_each_pair's_order": {"agree": 100, "disagree": 4, "too_close_to_tell": 16}, "mean_difference": 0.746, "mean_absolute_difference_as_percent_of_the_mean_size": 13.8, "mean_absolute_difference_in_changes_between_members_as_percent_of_their_mean_size": 28.9}, "HSE06, relaxed against r²SCAN": {"on_each_member's_sign": {"agree": 15, "disagree": 0}, "on_each_pair's_order": {"agree": 89, "disagree": 1, "too_close_to_tell": 15}, "mean_difference": 0.133, "mean_absolute_difference_as_percent_of_the_mean_size": 2.5, "mean_absolute_difference_in_changes_between_members_as_percent_of_their_mean_size": 12.7}}}, {"quantity": "the formation energy at charge 0, in eV", "methods_and_checks": ["Plane-wave PAW DFT in our DFT code, in periodic amorphous cells of about 72 metal atoms that a learned potential quenched and r²SCAN relaxed. r²SCAN found the structures, and the hybrids are single points there. DD-PBE0 has 1/ε∞ of exact exchange, and HISS is a double range-separated hybrid. Each site is an O that was chosen at random, apart from its cell's others. \"HSE06, relaxed\" is no single point, but has each structure converged again in HSE06. At each charge DFT relaxed starting structures about the site. Where a first round of those gave a form of the wanted sort, with an even number of electrons, a learned potential proposed more. The lowest form of that sort was taken, which needn't be the lowest in the cell. Where hops were searched, it then settled, step by step, into any lower minimum that it reaches with its charge kept, either over less than 0.2 eV or, if that minimum is no hop away, by a way no higher than its lowest hop. The film wasn't annealed about it. At −1 it's the ion N³⁻ at the chosen O's site, or within 2.5 Å of it. At 0 that N has one hole, and at +1 it's bonded to a neighbouring O, wherever the two then lie. A lone N with two holes, or one that is bonded to several O, wasn't searched. A single hole counts as trapped if two atoms have at least 0.45 of its spin in r²SCAN, by Hirshfeld's moments. r²SCAN tends to spread a hole, and to distort the film too little about it. It may find none where a hybrid would, and the hybrids' single points may bind one too weakly. That, or a missed form, would make the correlation energy U too low. A formation energy has the Fermi level at the same method's conduction edge, counts N from ½N₂ and O from ½O₂ at rest, and has Kumagai and Oba's correction for a charge's images. A level (q/q′) is the Fermi level at which those charges' lowest forms tie. Unless they say otherwise, levels are counted from the same method's conduction edge in the perfect cell, with its atoms at rest, so a positive one is in the band. The valence edge is that cell's highest filled level, and a level under it means that the holes would rather be in the band. Two charges' forms may lie at different places, and what is calculated from both then includes the energy of that move. A site that has no such form, as one that traps nothing, has no value. At 30 sites of ten such defects in three compositions, r²SCAN's search was repeated with up to twice the starts and other random shakes. Of their 55 forms, 51 kept their energy within 0.05 eV. The other four differed by 0.3 to 0.5 eV (20 to 35% of r²SCAN's mean gap), two each way, so a search can miss a lower form. In cells four times as large, relaxed again in r²SCAN at the lower cutoff and with no new search, 55 formation energies moved by 0.13 eV, and 39 levels by 0.12 (root mean squares; both about 9% of that gap). Those of charged added O, of two holes and of two trapped electrons moved by up to 0.5. At the same structures, 16 r²SCAN levels differed in VASP by 0.04 eV, and 47 formation energies by 0.08 (root mean squares; 3 and 6% of that gap). From each method's conduction edge, 27 two-electron levels of added O, and of N, F or Cl in an O's place, lay on average 0.60 eV higher in r²SCAN than in the RPA with G₀W₀'s edge, and 0.42 higher in HSE06 (20 and 14% of G₀W₀'s gap). DD-PBE0's and HISS's differed from the RPA's by 2 and 4% of it (root mean squares). No energy or level of this defect in an amorphous film was compared with a measurement, so those and their trends with composition are unchecked. In crystals, the enthalpies of making Zn₃N₂, GaN and InN from their metals' oxides and N₂, with O₂ given off, were compared with measured ones, at 298 K and with r²SCAN's harmonic modes. HSE06's were 8% too low (0.39 eV for each N; a root mean square), which misses our bar of 0.2 eV, DD-PBE0's 8%, r²SCAN's 6% and HISS's 3%. HSE06's changes between metals were off by 22% of the measured changes, within our bar of 50%. In crystalline ZnO, the (0/−1) level's depth under the conduction edge was compared with a measured optical threshold. HSE06's was 45% too shallow (0.95 eV), which misses our bar of 0.3 eV, r²SCAN's 72%, DD-PBE0's 30% and HISS's 27%, though a threshold can overstate a level's depth. There HSE06 puts most of the neutral form's hole on N, as is observed. The level's change between oxides is unchecked. HSE06's gap of amorphous InGaZnO₄ is 21% under measured ones, and DD-PBE0's and HISS's are 8 to 9% over."], "members": [{"member": "cell 1, site 157 (In2GaZn)", "note": "Its own metals are InGaZn.", "r²SCAN": 4.41, "HSE06": 4.42, "DD-PBE0": 4.41, "HISS": 4.41, "HSE06, relaxed": 4.43}, {"member": "cell 1, site 159 (In2Ga2)", "r²SCAN": 4.76, "HSE06": 4.84, "DD-PBE0": 4.85, "HISS": 4.96, "HSE06, relaxed": 4.84}, {"member": "cell 2, site 109 (In3Ga)", "r²SCAN": 4.99, "HSE06": 5.08, "DD-PBE0": 5.1, "HISS": 5.25, "HSE06, relaxed": 5.07}, {"member": "cell 2, site 82 (In2Zn)", "r²SCAN": 4.49, "HSE06": 4.57, "DD-PBE0": 4.57, "HISS": 4.63, "HSE06, relaxed": 4.56}, {"member": "cell 3, site 118 (In2Ga2)", "note": "Its own metals are InGa2.", "r²SCAN": 4.55, "HSE06": 4.58, "DD-PBE0": 4.58, "HISS": 4.61, "HSE06, relaxed": 4.59}, {"member": "cell 3, site 141 (In2GaZn)", "note": "Its own metals are InGaZn.", "r²SCAN": 4.76, "HSE06": 4.79, "DD-PBE0": 4.79, "HISS": 4.82, "HSE06, relaxed": 4.78}, {"member": "cell 4, site 122 (In3Ga)", "note": "Its own metals are InGa2.", "r²SCAN": 4.63, "HSE06": 4.72, "DD-PBE0": 4.73, "HISS": 4.82, "HSE06, relaxed": 4.71}, {"member": "cell 4, site 167 (In2GaZn)", "note": "Its own metals are In2Ga.", "r²SCAN": 4.67, "HSE06": 4.7, "DD-PBE0": 4.71, "HISS": 4.79, "HSE06, relaxed": 4.73}, {"member": "cell 5, site 109 (InGa2Zn)", "note": "Its own metals are InGaZn.", "r²SCAN": 4.43, "HSE06": 4.5, "DD-PBE0": 4.51, "HISS": 4.55, "HSE06, relaxed": 4.5}, {"member": "cell 5, site 73 (In2Ga)", "r²SCAN": 4.55, "HSE06": 4.61, "DD-PBE0": 4.62, "HISS": 4.71, "HSE06, relaxed": 4.61}, {"member": "cell 6, site 108 (InGa2)", "r²SCAN": 4.47, "HSE06": 4.54, "DD-PBE0": 4.54, "HISS": 4.61, "HSE06, relaxed": 4.54}, {"member": "cell 6, site 150 (InGaZn)", "r²SCAN": 4.4, "HSE06": 4.48, "DD-PBE0": 4.48, "HISS": 4.51, "HSE06, relaxed": 4.48}, {"member": "cell 7, site 76 (In3)", "r²SCAN": 4.54, "HSE06": 4.58, "DD-PBE0": 4.58, "HISS": 4.64, "HSE06, relaxed": 4.56}, {"member": "cell 7, site 80 (In2Ga2)", "r²SCAN": 4.76, "HSE06": 4.89, "DD-PBE0": 4.91, "HISS": 5.04, "HSE06, relaxed": 4.88}, {"member": "cell 8, site 107 (InGaZn2)", "r²SCAN": 4.95, "HSE06": 5.13, "DD-PBE0": 5.15, "HISS": 5.28, "HSE06, relaxed": 5.11}, {"member": "cell 8, site 126 (InGa2)", "r²SCAN": 4.3, "HSE06": 4.36, "DD-PBE0": 4.36, "HISS": 4.4, "HSE06, relaxed": 4.35}], "agreement": {"margin": 0.05, "all methods": {"on_each_member's_sign": {"agree": 16, "disagree": 0}, "on_each_pair's_order": {"agree": 99, "disagree": 0, "too_close_to_tell": 21}}, "HSE06 against r²SCAN": {"on_each_member's_sign": {"agree": 16, "disagree": 0}, "on_each_pair's_order": {"agree": 102, "disagree": 0, "too_close_to_tell": 18}, "mean_difference": 0.0706, "mean_absolute_difference_as_percent_of_the_mean_size": 1.5, "mean_absolute_difference_in_changes_between_members_as_percent_of_their_mean_size": 19.9}, "DD-PBE0 against r²SCAN": {"on_each_member's_sign": {"agree": 16, "disagree": 0}, "on_each_pair's_order": {"agree": 101, "disagree": 0, "too_close_to_tell": 19}, "mean_difference": 0.0769, "mean_absolute_difference_as_percent_of_the_mean_size": 1.7, "mean_absolute_difference_in_changes_between_members_as_percent_of_their_mean_size": 23.5}, "HISS against r²SCAN": {"on_each_member's_sign": {"agree": 16, "disagree": 0}, "on_each_pair's_order": {"agree": 100, "disagree": 0, "too_close_to_tell": 20}, "mean_difference": 0.148, "mean_absolute_difference_as_percent_of_the_mean_size": 3.2, "mean_absolute_difference_in_changes_between_members_as_percent_of_their_mean_size": 43.1}, "HSE06, relaxed against r²SCAN": {"on_each_member's_sign": {"agree": 16, "disagree": 0}, "on_each_pair's_order": {"agree": 101, "disagree": 0, "too_close_to_tell": 19}, "mean_difference": 0.0675, "mean_absolute_difference_as_percent_of_the_mean_size": 1.5, "mean_absolute_difference_in_changes_between_members_as_percent_of_their_mean_size": 17.3}}}, {"quantity": "the formation energy at charge −1, in eV", "methods_and_checks": ["Plane-wave PAW DFT in our DFT code, in periodic amorphous cells of about 72 metal atoms that a learned potential quenched and r²SCAN relaxed. r²SCAN found the structures, and the hybrids are single points there. DD-PBE0 has 1/ε∞ of exact exchange, and HISS is a double range-separated hybrid. Each site is an O that was chosen at random, apart from its cell's others. \"HSE06, relaxed\" is no single point, but has each structure converged again in HSE06. At each charge DFT relaxed starting structures about the site. Where a first round of those gave a form of the wanted sort, with an even number of electrons, a learned potential proposed more. The lowest form of that sort was taken, which needn't be the lowest in the cell. Where hops were searched, it then settled, step by step, into any lower minimum that it reaches with its charge kept, either over less than 0.2 eV or, if that minimum is no hop away, by a way no higher than its lowest hop. The film wasn't annealed about it. At −1 it's the ion N³⁻ at the chosen O's site, or within 2.5 Å of it. At 0 that N has one hole, and at +1 it's bonded to a neighbouring O, wherever the two then lie. A lone N with two holes, or one that is bonded to several O, wasn't searched. A single hole counts as trapped if two atoms have at least 0.45 of its spin in r²SCAN, by Hirshfeld's moments. r²SCAN tends to spread a hole, and to distort the film too little about it. It may find none where a hybrid would, and the hybrids' single points may bind one too weakly. That, or a missed form, would make the correlation energy U too low. A formation energy has the Fermi level at the same method's conduction edge, counts N from ½N₂ and O from ½O₂ at rest, and has Kumagai and Oba's correction for a charge's images. A level (q/q′) is the Fermi level at which those charges' lowest forms tie. Unless they say otherwise, levels are counted from the same method's conduction edge in the perfect cell, with its atoms at rest, so a positive one is in the band. The valence edge is that cell's highest filled level, and a level under it means that the holes would rather be in the band. Two charges' forms may lie at different places, and what is calculated from both then includes the energy of that move. A site that has no such form, as one that traps nothing, has no value. At 30 sites of ten such defects in three compositions, r²SCAN's search was repeated with up to twice the starts and other random shakes. Of their 55 forms, 51 kept their energy within 0.05 eV. The other four differed by 0.3 to 0.5 eV (20 to 35% of r²SCAN's mean gap), two each way, so a search can miss a lower form. In cells four times as large, relaxed again in r²SCAN at the lower cutoff and with no new search, 55 formation energies moved by 0.13 eV, and 39 levels by 0.12 (root mean squares; both about 9% of that gap). Those of charged added O, of two holes and of two trapped electrons moved by up to 0.5. At the same structures, 16 r²SCAN levels differed in VASP by 0.04 eV, and 47 formation energies by 0.08 (root mean squares; 3 and 6% of that gap). From each method's conduction edge, 27 two-electron levels of added O, and of N, F or Cl in an O's place, lay on average 0.60 eV higher in r²SCAN than in the RPA with G₀W₀'s edge, and 0.42 higher in HSE06 (20 and 14% of G₀W₀'s gap). DD-PBE0's and HISS's differed from the RPA's by 2 and 4% of it (root mean squares). No energy or level of this defect in an amorphous film was compared with a measurement, so those and their trends with composition are unchecked. In crystals, the enthalpies of making Zn₃N₂, GaN and InN from their metals' oxides and N₂, with O₂ given off, were compared with measured ones, at 298 K and with r²SCAN's harmonic modes. HSE06's were 8% too low (0.39 eV for each N; a root mean square), which misses our bar of 0.2 eV, DD-PBE0's 8%, r²SCAN's 6% and HISS's 3%. HSE06's changes between metals were off by 22% of the measured changes, within our bar of 50%. In crystalline ZnO, the (0/−1) level's depth under the conduction edge was compared with a measured optical threshold. HSE06's was 45% too shallow (0.95 eV), which misses our bar of 0.3 eV, r²SCAN's 72%, DD-PBE0's 30% and HISS's 27%, though a threshold can overstate a level's depth. There HSE06 puts most of the neutral form's hole on N, as is observed. The level's change between oxides is unchecked. HSE06's gap of amorphous InGaZnO₄ is 21% under measured ones, and DD-PBE0's and HISS's are 8 to 9% over."], "members": [{"member": "cell 1, site 157 (In2GaZn)", "r²SCAN": 3.6, "HSE06": 3.33, "DD-PBE0": 2.97, "HISS": 3.04, "HSE06, relaxed": 3.29}, {"member": "cell 1, site 159 (In2Ga2)", "r²SCAN": 4.08, "HSE06": 3.8, "DD-PBE0": 3.46, "HISS": 3.61, "HSE06, relaxed": 3.76}, {"member": "cell 2, site 109 (In3Ga)", "r²SCAN": 4.43, "HSE06": 4.25, "DD-PBE0": 3.91, "HISS": 4.15}, {"member": "cell 2, site 82 (In2Zn)", "note": "Its own metals are In2GaZn.", "r²SCAN": 3.89, "HSE06": 3.61, "DD-PBE0": 3.25, "HISS": 3.34, "HSE06, relaxed": 3.56}, {"member": "cell 3, site 118 (In2Ga2)", "r²SCAN": 3.51, "HSE06": 3.29, "DD-PBE0": 2.95, "HISS": 3.12, "HSE06, relaxed": 3.24}, {"member": "cell 3, site 141 (In2GaZn)", "r²SCAN": 4.08, "HSE06": 3.84, "DD-PBE0": 3.49, "HISS": 3.62, "HSE06, relaxed": 3.79}, {"member": "cell 4, site 122 (In3Ga)", "r²SCAN": 4.42, "HSE06": 4.13, "DD-PBE0": 3.78, "HISS": 3.9, "HSE06, relaxed": 4.08}, {"member": "cell 4, site 167 (In2GaZn)", "r²SCAN": 4.15, "HSE06": 3.81, "DD-PBE0": 3.45, "HISS": 3.42, "HSE06, relaxed": 3.78}, {"member": "cell 5, site 109 (InGa2Zn)", "r²SCAN": 3.55, "HSE06": 3.35, "DD-PBE0": 3.0, "HISS": 3.13, "HSE06, relaxed": 3.31}, {"member": "cell 5, site 73 (In2Ga)", "r²SCAN": 4.58, "HSE06": 4.41, "DD-PBE0": 4.07, "HISS": 4.25, "HSE06, relaxed": 4.36}, {"member": "cell 6, site 108 (InGa2)", "r²SCAN": 4.32, "HSE06": 4.15, "DD-PBE0": 3.8, "HISS": 3.98, "HSE06, relaxed": 4.09}, {"member": "cell 6, site 150 (InGaZn)", "note": "Its own metals are In2GaZn.", "r²SCAN": 4.51, "HSE06": 4.43, "DD-PBE0": 4.1, "HISS": 4.41}, {"member": "cell 7, site 76 (In3)", "note": "Its own metals are In4.", "r²SCAN": 3.81, "HSE06": 3.59, "DD-PBE0": 3.25, "HISS": 3.43, "HSE06, relaxed": 3.55}, {"member": "cell 7, site 80 (In2Ga2)", "r²SCAN": 4.14, "HSE06": 3.88, "DD-PBE0": 3.53, "HISS": 3.63, "HSE06, relaxed": 3.84}, {"member": "cell 8, site 107 (InGaZn2)", "r²SCAN": 4.17, "HSE06": 3.94, "DD-PBE0": 3.59, "HISS": 3.7, "HSE06, relaxed": 3.9}, {"member": "cell 8, site 126 (InGa2)", "r²SCAN": 4.04, "HSE06": 3.84, "DD-PBE0": 3.49, "HISS": 3.61, "HSE06, relaxed": 3.8}], "agreement": {"margin": 0.05, "all methods": {"on_each_member's_sign": {"agree": 16, "disagree": 0}, "on_each_pair's_order": {"agree": 100, "disagree": 7, "too_close_to_tell": 13}}, "HSE06 against r²SCAN": {"on_each_member's_sign": {"agree": 16, "disagree": 0}, "on_each_pair's_order": {"agree": 102, "disagree": 0, "too_close_to_tell": 18}, "mean_difference": -0.227, "mean_absolute_difference_as_percent_of_the_mean_size": 5.6, "mean_absolute_difference_in_changes_between_members_as_percent_of_their_mean_size": 17.9}, "DD-PBE0 against r²SCAN": {"on_each_member's_sign": {"agree": 16, "disagree": 0}, "on_each_pair's_order": {"agree": 102, "disagree": 0, "too_close_to_tell": 18}, "mean_difference": -0.574, "mean_absolute_difference_as_percent_of_the_mean_size": 14.1, "mean_absolute_difference_in_changes_between_members_as_percent_of_their_mean_size": 19.6}, "HISS against r²SCAN": {"on_each_member's_sign": {"agree": 16, "disagree": 0}, "on_each_pair's_order": {"agree": 100, "disagree": 7, "too_close_to_tell": 13}, "mean_difference": -0.434, "mean_absolute_difference_as_percent_of_the_mean_size": 10.6, "mean_absolute_difference_in_changes_between_members_as_percent_of_their_mean_size": 39.5}, "HSE06, relaxed against r²SCAN": {"on_each_member's_sign": {"agree": 14, "disagree": 0}, "on_each_pair's_order": {"agree": 75, "disagree": 0, "too_close_to_tell": 16}, "mean_difference": -0.285, "mean_absolute_difference_as_percent_of_the_mean_size": 7.1, "mean_absolute_difference_in_changes_between_members_as_percent_of_their_mean_size": 14.3}}}, {"quantity": "the energy of filling the same site's vacancy from ½N₂, from charge 0 to −1, with electrons at the conduction edge, in eV", "methods_and_checks": ["Plane-wave PAW DFT in our DFT code, in periodic amorphous cells of about 72 metal atoms that a learned potential quenched and r²SCAN relaxed. r²SCAN found the structures, and the hybrids are single points there. DD-PBE0 has 1/ε∞ of exact exchange, and HISS is a double range-separated hybrid. Each site is an O that was chosen at random, apart from its cell's others. \"HSE06, relaxed\" is no single point, but has each structure converged again in HSE06. At each charge DFT relaxed starting structures about the site. Where a first round of those gave a form of the wanted sort, with an even number of electrons, a learned potential proposed more. The lowest form of that sort was taken, which needn't be the lowest in the cell. Where hops were searched, it then settled, step by step, into any lower minimum that it reaches with its charge kept, either over less than 0.2 eV or, if that minimum is no hop away, by a way no higher than its lowest hop. The film wasn't annealed about it. At −1 it's the ion N³⁻ at the chosen O's site, or within 2.5 Å of it. At 0 that N has one hole, and at +1 it's bonded to a neighbouring O, wherever the two then lie. A lone N with two holes, or one that is bonded to several O, wasn't searched. A single hole counts as trapped if two atoms have at least 0.45 of its spin in r²SCAN, by Hirshfeld's moments. r²SCAN tends to spread a hole, and to distort the film too little about it. It may find none where a hybrid would, and the hybrids' single points may bind one too weakly. That, or a missed form, would make the correlation energy U too low. A formation energy has the Fermi level at the same method's conduction edge, counts N from ½N₂ and O from ½O₂ at rest, and has Kumagai and Oba's correction for a charge's images. A level (q/q′) is the Fermi level at which those charges' lowest forms tie. Unless they say otherwise, levels are counted from the same method's conduction edge in the perfect cell, with its atoms at rest, so a positive one is in the band. The valence edge is that cell's highest filled level, and a level under it means that the holes would rather be in the band. Two charges' forms may lie at different places, and what is calculated from both then includes the energy of that move. A site that has no such form, as one that traps nothing, has no value. At 30 sites of ten such defects in three compositions, r²SCAN's search was repeated with up to twice the starts and other random shakes. Of their 55 forms, 51 kept their energy within 0.05 eV. The other four differed by 0.3 to 0.5 eV (20 to 35% of r²SCAN's mean gap), two each way, so a search can miss a lower form. In cells four times as large, relaxed again in r²SCAN at the lower cutoff and with no new search, 55 formation energies moved by 0.13 eV, and 39 levels by 0.12 (root mean squares; both about 9% of that gap). Those of charged added O, of two holes and of two trapped electrons moved by up to 0.5. At the same structures, 16 r²SCAN levels differed in VASP by 0.04 eV, and 47 formation energies by 0.08 (root mean squares; 3 and 6% of that gap). From each method's conduction edge, 27 two-electron levels of added O, and of N, F or Cl in an O's place, lay on average 0.60 eV higher in r²SCAN than in the RPA with G₀W₀'s edge, and 0.42 higher in HSE06 (20 and 14% of G₀W₀'s gap). DD-PBE0's and HISS's differed from the RPA's by 2 and 4% of it (root mean squares). No energy or level of this defect in an amorphous film was compared with a measurement, so those and their trends with composition are unchecked. In crystals, the enthalpies of making Zn₃N₂, GaN and InN from their metals' oxides and N₂, with O₂ given off, were compared with measured ones, at 298 K and with r²SCAN's harmonic modes. HSE06's were 8% too low (0.39 eV for each N; a root mean square), which misses our bar of 0.2 eV, DD-PBE0's 8%, r²SCAN's 6% and HISS's 3%. HSE06's changes between metals were off by 22% of the measured changes, within our bar of 50%. In crystalline ZnO, the (0/−1) level's depth under the conduction edge was compared with a measured optical threshold. HSE06's was 45% too shallow (0.95 eV), which misses our bar of 0.3 eV, r²SCAN's 72%, DD-PBE0's 30% and HISS's 27%, though a threshold can overstate a level's depth. There HSE06 puts most of the neutral form's hole on N, as is observed. The level's change between oxides is unchecked. HSE06's gap of amorphous InGaZnO₄ is 21% under measured ones, and DD-PBE0's and HISS's are 8 to 9% over."], "members": [{"member": "cell 1, site 157 (In2GaZn)", "r²SCAN": -0.68, "HSE06": -0.72, "DD-PBE0": -1.12, "HISS": -1.43, "HSE06, relaxed": -0.78}, {"member": "cell 1, site 159 (In2Ga2)", "r²SCAN": 0.46, "HSE06": 0.42, "DD-PBE0": 0.03, "HISS": -0.15, "HSE06, relaxed": 0.38}, {"member": "cell 2, site 109 (In3Ga)", "note": "The bare vacancy is shallow in r²SCAN.", "r²SCAN": 0.58, "HSE06": 0.64, "DD-PBE0": 0.23, "HISS": -0.05}, {"member": "cell 2, site 82 (In2Zn)", "r²SCAN": 1.09, "HSE06": 1.01, "DD-PBE0": 0.61, "HISS": 0.35, "HSE06, relaxed": 0.97}, {"member": "cell 3, site 118 (In2Ga2)", "r²SCAN": -0.45, "HSE06": -0.37, "DD-PBE0": -0.74, "HISS": -0.89, "HSE06, relaxed": -0.42}, {"member": "cell 3, site 141 (In2GaZn)", "r²SCAN": -0.03, "HSE06": -0.03, "DD-PBE0": -0.43, "HISS": -0.74, "HSE06, relaxed": -0.08}, {"member": "cell 4, site 122 (In3Ga)", "note": "The bare vacancy is shallow in r²SCAN.", "r²SCAN": 0.57, "HSE06": 0.44, "DD-PBE0": 0.01, "HISS": -0.41, "HSE06, relaxed": 0.4}, {"member": "cell 4, site 167 (In2GaZn)", "r²SCAN": 0.21, "HSE06": 0.06, "DD-PBE0": -0.36, "HISS": -0.83, "HSE06, relaxed": 0.0}, {"member": "cell 5, site 109 (InGa2Zn)", "r²SCAN": 0.35, "HSE06": 0.35, "DD-PBE0": -0.03, "HISS": -0.23, "HSE06, relaxed": 0.31}, {"member": "cell 5, site 73 (In2Ga)", "r²SCAN": 0.94, "HSE06": 0.96, "DD-PBE0": 0.56, "HISS": 0.29, "HSE06, relaxed": 0.93}, {"member": "cell 6, site 108 (InGa2)", "r²SCAN": 0.2, "HSE06": 0.15, "DD-PBE0": -0.24, "HISS": -0.47, "HSE06, relaxed": 0.09}, {"member": "cell 6, site 150 (InGaZn)", "r²SCAN": 0.77, "HSE06": 0.87, "DD-PBE0": 0.5, "HISS": 0.37}, {"member": "cell 7, site 76 (In3)", "r²SCAN": 0.65, "HSE06": 0.72, "DD-PBE0": 0.33, "HISS": 0.18, "HSE06, relaxed": 0.66}, {"member": "cell 7, site 80 (In2Ga2)", "r²SCAN": 0.21, "HSE06": 0.08, "DD-PBE0": -0.33, "HISS": -0.66, "HSE06, relaxed": 0.07}, {"member": "cell 8, site 107 (InGaZn2)", "r²SCAN": 0.15, "HSE06": 0.06, "DD-PBE0": -0.36, "HISS": -0.74, "HSE06, relaxed": 0.02}, {"member": "cell 8, site 126 (InGa2)", "r²SCAN": -0.21, "HSE06": -0.24, "DD-PBE0": -0.62, "HISS": -0.84, "HSE06, relaxed": -0.26}], "agreement": {"margin": 0.05, "all methods": {"on_each_member's_sign": {"agree": 7, "disagree": 7, "too_close_to_tell": 2}, "on_each_pair's_order": {"agree": 104, "disagree": 5, "too_close_to_tell": 11}}, "HSE06 against r²SCAN": {"on_each_member's_sign": {"agree": 15, "disagree": 0, "too_close_to_tell": 1}, "on_each_pair's_order": {"agree": 111, "disagree": 0, "too_close_to_tell": 9}, "mean_difference": -0.0256, "mean_absolute_difference_as_percent_of_the_mean_size": 14.2, "mean_absolute_difference_in_changes_between_members_as_percent_of_their_mean_size": 16.5}, "DD-PBE0 against r²SCAN": {"on_each_member's_sign": {"agree": 8, "disagree": 4, "too_close_to_tell": 4}, "on_each_pair's_order": {"agree": 110, "disagree": 0, "too_close_to_tell": 10}, "mean_difference": -0.423, "mean_absolute_difference_as_percent_of_the_mean_size": 89.7, "mean_absolute_difference_in_changes_between_members_as_percent_of_their_mean_size": 19.3}, "HISS against r²SCAN": {"on_each_member's_sign": {"agree": 7, "disagree": 7, "too_close_to_tell": 2}, "on_each_pair's_order": {"agree": 106, "disagree": 5, "too_close_to_tell": 9}, "mean_difference": -0.691, "mean_absolute_difference_as_percent_of_the_mean_size": 146.5, "mean_absolute_difference_in_changes_between_members_as_percent_of_their_mean_size": 38.1}, "HSE06, relaxed against r²SCAN": {"on_each_member's_sign": {"agree": 11, "disagree": 0, "too_close_to_tell": 3}, "on_each_pair's_order": {"agree": 83, "disagree": 0, "too_close_to_tell": 8}, "mean_difference": -0.0836, "mean_absolute_difference_as_percent_of_the_mean_size": 20.2, "mean_absolute_difference_in_changes_between_members_as_percent_of_their_mean_size": 14.3}}}, {"quantity": "the energy of filling the same site's vacancy from ½N₂, from charge +2 to −1, with electrons at the conduction edge, in eV", "methods_and_checks": ["Plane-wave PAW DFT in our DFT code, in periodic amorphous cells of about 72 metal atoms that a learned potential quenched and r²SCAN relaxed. r²SCAN found the structures, and the hybrids are single points there. DD-PBE0 has 1/ε∞ of exact exchange, and HISS is a double range-separated hybrid. Each site is an O that was chosen at random, apart from its cell's others. \"HSE06, relaxed\" is no single point, but has each structure converged again in HSE06. At each charge DFT relaxed starting structures about the site. Where a first round of those gave a form of the wanted sort, with an even number of electrons, a learned potential proposed more. The lowest form of that sort was taken, which needn't be the lowest in the cell. Where hops were searched, it then settled, step by step, into any lower minimum that it reaches with its charge kept, either over less than 0.2 eV or, if that minimum is no hop away, by a way no higher than its lowest hop. The film wasn't annealed about it. At −1 it's the ion N³⁻ at the chosen O's site, or within 2.5 Å of it. At 0 that N has one hole, and at +1 it's bonded to a neighbouring O, wherever the two then lie. A lone N with two holes, or one that is bonded to several O, wasn't searched. A single hole counts as trapped if two atoms have at least 0.45 of its spin in r²SCAN, by Hirshfeld's moments. r²SCAN tends to spread a hole, and to distort the film too little about it. It may find none where a hybrid would, and the hybrids' single points may bind one too weakly. That, or a missed form, would make the correlation energy U too low. A formation energy has the Fermi level at the same method's conduction edge, counts N from ½N₂ and O from ½O₂ at rest, and has Kumagai and Oba's correction for a charge's images. A level (q/q′) is the Fermi level at which those charges' lowest forms tie. Unless they say otherwise, levels are counted from the same method's conduction edge in the perfect cell, with its atoms at rest, so a positive one is in the band. The valence edge is that cell's highest filled level, and a level under it means that the holes would rather be in the band. Two charges' forms may lie at different places, and what is calculated from both then includes the energy of that move. A site that has no such form, as one that traps nothing, has no value. At 30 sites of ten such defects in three compositions, r²SCAN's search was repeated with up to twice the starts and other random shakes. Of their 55 forms, 51 kept their energy within 0.05 eV. The other four differed by 0.3 to 0.5 eV (20 to 35% of r²SCAN's mean gap), two each way, so a search can miss a lower form. In cells four times as large, relaxed again in r²SCAN at the lower cutoff and with no new search, 55 formation energies moved by 0.13 eV, and 39 levels by 0.12 (root mean squares; both about 9% of that gap). Those of charged added O, of two holes and of two trapped electrons moved by up to 0.5. At the same structures, 16 r²SCAN levels differed in VASP by 0.04 eV, and 47 formation energies by 0.08 (root mean squares; 3 and 6% of that gap). From each method's conduction edge, 27 two-electron levels of added O, and of N, F or Cl in an O's place, lay on average 0.60 eV higher in r²SCAN than in the RPA with G₀W₀'s edge, and 0.42 higher in HSE06 (20 and 14% of G₀W₀'s gap). DD-PBE0's and HISS's differed from the RPA's by 2 and 4% of it (root mean squares). No energy or level of this defect in an amorphous film was compared with a measurement, so those and their trends with composition are unchecked. In crystals, the enthalpies of making Zn₃N₂, GaN and InN from their metals' oxides and N₂, with O₂ given off, were compared with measured ones, at 298 K and with r²SCAN's harmonic modes. HSE06's were 8% too low (0.39 eV for each N; a root mean square), which misses our bar of 0.2 eV, DD-PBE0's 8%, r²SCAN's 6% and HISS's 3%. HSE06's changes between metals were off by 22% of the measured changes, within our bar of 50%. In crystalline ZnO, the (0/−1) level's depth under the conduction edge was compared with a measured optical threshold. HSE06's was 45% too shallow (0.95 eV), which misses our bar of 0.3 eV, r²SCAN's 72%, DD-PBE0's 30% and HISS's 27%, though a threshold can overstate a level's depth. There HSE06 puts most of the neutral form's hole on N, as is observed. The level's change between oxides is unchecked. HSE06's gap of amorphous InGaZnO₄ is 21% under measured ones, and DD-PBE0's and HISS's are 8 to 9% over."], "members": [{"member": "cell 1, site 157 (In2GaZn)", "r²SCAN": -0.34, "HSE06": -0.72, "DD-PBE0": -1.83, "HISS": -2.01, "HSE06, relaxed": -0.86}, {"member": "cell 1, site 159 (In2Ga2)", "r²SCAN": 0.66, "HSE06": 0.3, "DD-PBE0": -0.79, "HISS": -0.78}, {"member": "cell 2, site 109 (In3Ga)", "r²SCAN": 1.77, "HSE06": 1.29, "DD-PBE0": 0.17, "HISS": 0.01}, {"member": "cell 2, site 82 (In2Zn)", "r²SCAN": 1.51, "HSE06": 1.1, "DD-PBE0": 0.0, "HISS": -0.1, "HSE06, relaxed": 0.99}, {"member": "cell 3, site 118 (In2Ga2)", "r²SCAN": 0.13, "HSE06": -0.13, "DD-PBE0": -1.22, "HISS": -1.2, "HSE06, relaxed": -0.3}, {"member": "cell 3, site 141 (In2GaZn)", "r²SCAN": 0.3, "HSE06": -0.08, "DD-PBE0": -1.2, "HISS": -1.44, "HSE06, relaxed": -0.22}, {"member": "cell 4, site 122 (In3Ga)", "r²SCAN": 1.06, "HSE06": 0.6, "DD-PBE0": -0.53, "HISS": -0.8, "HSE06, relaxed": 0.45}, {"member": "cell 4, site 167 (In2GaZn)", "r²SCAN": 1.48, "HSE06": 0.89, "DD-PBE0": -0.26, "HISS": -0.72, "HSE06, relaxed": 0.79}, {"member": "cell 5, site 109 (InGa2Zn)", "r²SCAN": 0.18, "HSE06": -0.08, "DD-PBE0": -1.17, "HISS": -1.19, "HSE06, relaxed": -0.19}, {"member": "cell 5, site 73 (In2Ga)", "r²SCAN": 1.87, "HSE06": 1.59, "DD-PBE0": 0.48, "HISS": 0.38, "HSE06, relaxed": 1.53}, {"member": "cell 6, site 108 (InGa2)", "r²SCAN": 1.33, "HSE06": 0.9, "DD-PBE0": -0.23, "HISS": -0.52, "HSE06, relaxed": 0.73}, {"member": "cell 6, site 150 (InGaZn)", "r²SCAN": 1.18, "HSE06": 0.91, "DD-PBE0": -0.2, "HISS": -0.28}, {"member": "cell 7, site 76 (In3)", "r²SCAN": 0.41, "HSE06": 0.13, "DD-PBE0": -0.97, "HISS": -0.96, "HSE06, relaxed": 0.03}, {"member": "cell 7, site 80 (In2Ga2)", "r²SCAN": 0.14, "HSE06": -0.33, "DD-PBE0": -1.48, "HISS": -1.87, "HSE06, relaxed": -0.4}, {"member": "cell 8, site 107 (InGaZn2)", "r²SCAN": 0.56, "HSE06": 0.11, "DD-PBE0": -1.03, "HISS": -1.29, "HSE06, relaxed": 0.0}, {"member": "cell 8, site 126 (InGa2)", "r²SCAN": 0.67, "HSE06": 0.39, "DD-PBE0": -0.68, "HISS": -0.57, "HSE06, relaxed": 0.27}], "agreement": {"margin": 0.05, "all methods": {"on_each_member's_sign": {"agree": 2, "disagree": 13, "too_close_to_tell": 1}, "on_each_pair's_order": {"agree": 103, "disagree": 10, "too_close_to_tell": 7}}, "HSE06 against r²SCAN": {"on_each_member's_sign": {"agree": 12, "disagree": 4}, "on_each_pair's_order": {"agree": 109, "disagree": 0, "too_close_to_tell": 11}, "mean_difference": -0.378, "mean_absolute_difference_as_percent_of_the_mean_size": 44.4, "mean_absolute_difference_in_changes_between_members_as_percent_of_their_mean_size": 14.6}, "DD-PBE0 against r²SCAN": {"on_each_member's_sign": {"agree": 3, "disagree": 12, "too_close_to_tell": 1}, "on_each_pair's_order": {"agree": 109, "disagree": 2, "too_close_to_tell": 9}, "mean_difference": -1.49, "mean_absolute_difference_as_percent_of_the_mean_size": 175.5, "mean_absolute_difference_in_changes_between_members_as_percent_of_their_mean_size": 17.6}, "HISS against r²SCAN": {"on_each_member's_sign": {"agree": 2, "disagree": 13, "too_close_to_tell": 1}, "on_each_pair's_order": {"agree": 103, "disagree": 10, "too_close_to_tell": 7}, "mean_difference": -1.64, "mean_absolute_difference_as_percent_of_the_mean_size": 193.2, "mean_absolute_difference_in_changes_between_members_as_percent_of_their_mean_size": 40.6}, "HSE06, relaxed against r²SCAN": {"on_each_member's_sign": {"agree": 7, "disagree": 4, "too_close_to_tell": 2}, "on_each_pair's_order": {"agree": 72, "disagree": 0, "too_close_to_tell": 6}, "mean_difference": -0.498, "mean_absolute_difference_as_percent_of_the_mean_size": 64.9, "mean_absolute_difference_in_changes_between_members_as_percent_of_their_mean_size": 15.9}}}]}